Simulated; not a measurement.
{"series": "N atoms in place of O in amorphous In–Ga–Zn oxide (In:Ga:Zn = 1:1:4)", "what_changes": "the site, named by the metals about the O that was taken out", "about": "These values are gathered from the members' own records, and the series may have further members that aren't given here. A pair of members is compared in the methods that have both. The methods disagree on it if two put it in opposite orders, each by more than any stated margin, and it's otherwise too close to tell if one is within that margin. Signs are counted likewise. A percentage is null where the mean size is within the margin. Agreement between methods doesn't show that they're right.", "quantities": [{"quantity": "the level (+1/−1) from the conduction edge, in eV", "methods_and_checks": ["Plane-wave PAW DFT in our DFT code, in periodic amorphous cells of about 72 metal atoms that a learned potential quenched and r²SCAN relaxed. r²SCAN found the structures, and the hybrids are single points there. DD-PBE0 has 1/ε∞ of exact exchange, and HISS is a double range-separated hybrid. Each site is an O that was chosen at random, apart from its cell's others. \"HSE06, relaxed\" is no single point, but has each structure converged again in HSE06. At each charge DFT relaxed starting structures about the site. Where a first round of those gave a form of the wanted sort, with an even number of electrons, a learned potential proposed more. The lowest form of that sort was taken, which needn't be the lowest in the cell. Where hops were searched, it then settled, step by step, into any lower minimum that it reaches with its charge kept, either over less than 0.2 eV or, if that minimum is no hop away, by a way no higher than its lowest hop. The film wasn't annealed about it. At −1 it's the ion N³⁻ at the chosen O's site, or within 2.5 Å of it. At 0 that N has one hole, and at +1 it's bonded to a neighbouring O, wherever the two then lie. A lone N with two holes, or one that is bonded to several O, wasn't searched. A single hole counts as trapped if two atoms have at least 0.45 of its spin in r²SCAN, by Hirshfeld's moments. r²SCAN tends to spread a hole, and to distort the film too little about it. It may find none where a hybrid would, and the hybrids' single points may bind one too weakly. That, or a missed form, would make the correlation energy U too low. A formation energy has the Fermi level at the same method's conduction edge, counts N from ½N₂ and O from ½O₂ at rest, and has Kumagai and Oba's correction for a charge's images. A level (q/q′) is the Fermi level at which those charges' lowest forms tie. Unless they say otherwise, levels are counted from the same method's conduction edge in the perfect cell, with its atoms at rest, so a positive one is in the band. The valence edge is that cell's highest filled level, and a level under it means that the holes would rather be in the band. Two charges' forms may lie at different places, and what is calculated from both then includes the energy of that move. A site that has no such form, as one that traps nothing, has no value. At 30 sites of ten such defects in three compositions, r²SCAN's search was repeated with up to twice the starts and other random shakes. Of their 55 forms, 51 kept their energy within 0.05 eV. The other four differed by 0.3 to 0.5 eV (20 to 35% of r²SCAN's mean gap), two each way, so a search can miss a lower form. In cells four times as large, relaxed again in r²SCAN at the lower cutoff and with no new search, 55 formation energies moved by 0.13 eV, and 39 levels by 0.12 (root mean squares; both about 9% of that gap). Those of charged added O, of two holes and of two trapped electrons moved by up to 0.5. At the same structures, 16 r²SCAN levels differed in VASP by 0.04 eV, and 47 formation energies by 0.08 (root mean squares; 3 and 6% of that gap). From each method's conduction edge, 27 two-electron levels of added O, and of N, F or Cl in an O's place, lay on average 0.60 eV higher in r²SCAN than in the RPA with G₀W₀'s edge, and 0.42 higher in HSE06 (20 and 14% of G₀W₀'s gap). DD-PBE0's and HISS's differed from the RPA's by 2 and 4% of it (root mean squares). No energy or level of this defect in an amorphous film was compared with a measurement, so those and their trends with composition are unchecked. In crystals, the enthalpies of making Zn₃N₂, GaN and InN from their metals' oxides and N₂, with O₂ given off, were compared with measured ones, at 298 K and with r²SCAN's harmonic modes. HSE06's were 8% too low (0.39 eV for each N; a root mean square), which misses our bar of 0.2 eV, DD-PBE0's 8%, r²SCAN's 6% and HISS's 3%. HSE06's changes between metals were off by 22% of the measured changes, within our bar of 50%. In crystalline ZnO, the (0/−1) level's depth under the conduction edge was compared with a measured optical threshold. HSE06's was 45% too shallow (0.95 eV), which misses our bar of 0.3 eV, r²SCAN's 72%, DD-PBE0's 30% and HISS's 27%, though a threshold can overstate a level's depth. There HSE06 puts most of the neutral form's hole on N, as is observed. The level's change between oxides is unchecked. HSE06's gap of amorphous InGaZnO₄ is 21% under measured ones, and DD-PBE0's and HISS's are 8 to 9% over."], "members": [{"member": "cell 1, site 103 (Zn4)", "r²SCAN": -0.82, "HSE06": -1.0, "DD-PBE0": -1.39, "HISS": -1.36, "HSE06, relaxed": -1.02}, {"member": "cell 1, site 83 (Ga2Zn)", "r²SCAN": -0.77, "HSE06": -0.93, "DD-PBE0": -1.31, "HISS": -1.25, "HSE06, relaxed": -0.95}, {"member": "cell 2, site 110 (Zn4)", "note": "One of its forms is shallow in r²SCAN.", "r²SCAN": -0.6, "HSE06": -0.74, "DD-PBE0": -1.11, "HISS": -1.0, "HSE06, relaxed": -0.75}, {"member": "cell 2, site 146 (InGaZn)", "note": "Its defect led to a lower form of the cell.", "r²SCAN": -0.12, "HSE06": -0.3, "DD-PBE0": -0.68, "HISS": -0.66, "HSE06, relaxed": -0.33}, {"member": "cell 3, site 128 (InZn3)", "note": "One of its forms is shallow in r²SCAN.", "r²SCAN": -0.58, "HSE06": -0.82, "DD-PBE0": -1.22, "HISS": -1.31, "HSE06, relaxed": -0.84}, {"member": "cell 3, site 145 (GaZn2)", "r²SCAN": -0.54, "HSE06": -0.71, "DD-PBE0": -1.08, "HISS": -1.02, "HSE06, relaxed": -0.73}, {"member": "cell 4, site 118 (GaZn2)", "note": "One of its forms is shallow in r²SCAN.", "r²SCAN": -0.59, "HSE06": -0.8, "DD-PBE0": -1.2, "HISS": -1.26, "HSE06, relaxed": -0.82}, {"member": "cell 4, site 130 (InZn2)", "r²SCAN": -0.76, "HSE06": -0.98, "DD-PBE0": -1.38, "HISS": -1.42, "HSE06, relaxed": -1.0}, {"member": "cell 5, site 107 (InGaZn2)", "r²SCAN": -0.86, "HSE06": -1.14, "DD-PBE0": -1.55, "HISS": -1.63, "HSE06, relaxed": -1.16}, {"member": "cell 5, site 98 (InZn3)", "note": "One of its forms is shallow in r²SCAN.", "r²SCAN": -0.46, "HSE06": -0.62, "DD-PBE0": -1.02, "HISS": -1.01, "HSE06, relaxed": -0.64}, {"member": "cell 6, site 118 (In2Zn2)", "r²SCAN": -0.48, "HSE06": -0.68, "DD-PBE0": -1.07, "HISS": -1.04, "HSE06, relaxed": -0.71}, {"member": "cell 6, site 94 (Ga2Zn2)", "r²SCAN": -0.49, "HSE06": -0.7, "DD-PBE0": -1.09, "HISS": -1.12, "HSE06, relaxed": -0.73}], "agreement": {"margin": 0.05, "all methods": {"on_each_member's_sign": {"agree": 12, "disagree": 0}, "on_each_pair's_order": {"agree": 44, "disagree": 3, "too_close_to_tell": 19}}, "HSE06 against r²SCAN": {"on_each_member's_sign": {"agree": 12, "disagree": 0}, "on_each_pair's_order": {"agree": 50, "disagree": 0, "too_close_to_tell": 16}, "mean_difference": -0.196, "mean_absolute_difference_as_percent_of_the_mean_size": 33.2, "mean_absolute_difference_in_changes_between_members_as_percent_of_their_mean_size": 20.0}, "DD-PBE0 against r²SCAN": {"on_each_member's_sign": {"agree": 12, "disagree": 0}, "on_each_pair's_order": {"agree": 49, "disagree": 0, "too_close_to_tell": 17}, "mean_difference": -0.586, "mean_absolute_difference_as_percent_of_the_mean_size": 99.4, "mean_absolute_difference_in_changes_between_members_as_percent_of_their_mean_size": 25.6}, "HISS against r²SCAN": {"on_each_member's_sign": {"agree": 12, "disagree": 0}, "on_each_pair's_order": {"agree": 44, "disagree": 3, "too_close_to_tell": 19}, "mean_difference": -0.584, "mean_absolute_difference_as_percent_of_the_mean_size": 99.2, "mean_absolute_difference_in_changes_between_members_as_percent_of_their_mean_size": 57.1}, "HSE06, relaxed against r²SCAN": {"on_each_member's_sign": {"agree": 12, "disagree": 0}, "on_each_pair's_order": {"agree": 49, "disagree": 0, "too_close_to_tell": 17}, "mean_difference": -0.217, "mean_absolute_difference_as_percent_of_the_mean_size": 36.9, "mean_absolute_difference_in_changes_between_members_as_percent_of_their_mean_size": 21.1}}}, {"quantity": "the level (+1/0) from the conduction edge, in eV", "methods_and_checks": ["Plane-wave PAW DFT in our DFT code, in periodic amorphous cells of about 72 metal atoms that a learned potential quenched and r²SCAN relaxed. r²SCAN found the structures, and the hybrids are single points there. DD-PBE0 has 1/ε∞ of exact exchange, and HISS is a double range-separated hybrid. Each site is an O that was chosen at random, apart from its cell's others. \"HSE06, relaxed\" is no single point, but has each structure converged again in HSE06. At each charge DFT relaxed starting structures about the site. Where a first round of those gave a form of the wanted sort, with an even number of electrons, a learned potential proposed more. The lowest form of that sort was taken, which needn't be the lowest in the cell. Where hops were searched, it then settled, step by step, into any lower minimum that it reaches with its charge kept, either over less than 0.2 eV or, if that minimum is no hop away, by a way no higher than its lowest hop. The film wasn't annealed about it. At −1 it's the ion N³⁻ at the chosen O's site, or within 2.5 Å of it. At 0 that N has one hole, and at +1 it's bonded to a neighbouring O, wherever the two then lie. A lone N with two holes, or one that is bonded to several O, wasn't searched. A single hole counts as trapped if two atoms have at least 0.45 of its spin in r²SCAN, by Hirshfeld's moments. r²SCAN tends to spread a hole, and to distort the film too little about it. It may find none where a hybrid would, and the hybrids' single points may bind one too weakly. That, or a missed form, would make the correlation energy U too low. A formation energy has the Fermi level at the same method's conduction edge, counts N from ½N₂ and O from ½O₂ at rest, and has Kumagai and Oba's correction for a charge's images. A level (q/q′) is the Fermi level at which those charges' lowest forms tie. Unless they say otherwise, levels are counted from the same method's conduction edge in the perfect cell, with its atoms at rest, so a positive one is in the band. The valence edge is that cell's highest filled level, and a level under it means that the holes would rather be in the band. Two charges' forms may lie at different places, and what is calculated from both then includes the energy of that move. A site that has no such form, as one that traps nothing, has no value. At 30 sites of ten such defects in three compositions, r²SCAN's search was repeated with up to twice the starts and other random shakes. Of their 55 forms, 51 kept their energy within 0.05 eV. The other four differed by 0.3 to 0.5 eV (20 to 35% of r²SCAN's mean gap), two each way, so a search can miss a lower form. In cells four times as large, relaxed again in r²SCAN at the lower cutoff and with no new search, 55 formation energies moved by 0.13 eV, and 39 levels by 0.12 (root mean squares; both about 9% of that gap). Those of charged added O, of two holes and of two trapped electrons moved by up to 0.5. At the same structures, 16 r²SCAN levels differed in VASP by 0.04 eV, and 47 formation energies by 0.08 (root mean squares; 3 and 6% of that gap). From each method's conduction edge, 27 two-electron levels of added O, and of N, F or Cl in an O's place, lay on average 0.60 eV higher in r²SCAN than in the RPA with G₀W₀'s edge, and 0.42 higher in HSE06 (20 and 14% of G₀W₀'s gap). DD-PBE0's and HISS's differed from the RPA's by 2 and 4% of it (root mean squares). No energy or level of this defect in an amorphous film was compared with a measurement, so those and their trends with composition are unchecked. In crystals, the enthalpies of making Zn₃N₂, GaN and InN from their metals' oxides and N₂, with O₂ given off, were compared with measured ones, at 298 K and with r²SCAN's harmonic modes. HSE06's were 8% too low (0.39 eV for each N; a root mean square), which misses our bar of 0.2 eV, DD-PBE0's 8%, r²SCAN's 6% and HISS's 3%. HSE06's changes between metals were off by 22% of the measured changes, within our bar of 50%. In crystalline ZnO, the (0/−1) level's depth under the conduction edge was compared with a measured optical threshold. HSE06's was 45% too shallow (0.95 eV), which misses our bar of 0.3 eV, r²SCAN's 72%, DD-PBE0's 30% and HISS's 27%, though a threshold can overstate a level's depth. There HSE06 puts most of the neutral form's hole on N, as is observed. The level's change between oxides is unchecked. HSE06's gap of amorphous InGaZnO₄ is 21% under measured ones, and DD-PBE0's and HISS's are 8 to 9% over."], "members": [{"member": "cell 1, site 103 (Zn4)", "r²SCAN": -0.97, "HSE06": -0.92, "DD-PBE0": -1.32, "HISS": -1.38, "HSE06, relaxed": -0.93}, {"member": "cell 1, site 83 (Ga2Zn)", "r²SCAN": -1.0, "HSE06": -1.02, "DD-PBE0": -1.43, "HISS": -1.52, "HSE06, relaxed": -1.04}, {"member": "cell 2, site 110 (Zn4)", "r²SCAN": -0.88, "HSE06": -0.75, "DD-PBE0": -1.11, "HISS": -0.96, "HSE06, relaxed": -0.76}, {"member": "cell 2, site 146 (InGaZn)", "note": "Its defect led to a lower form of the cell.", "r²SCAN": -0.1, "HSE06": -0.15, "DD-PBE0": -0.56, "HISS": -0.7, "HSE06, relaxed": -0.17}, {"member": "cell 3, site 128 (InZn3)", "r²SCAN": -0.97, "HSE06": -1.09, "DD-PBE0": -1.52, "HISS": -1.75, "HSE06, relaxed": -1.1}, {"member": "cell 3, site 145 (GaZn2)", "r²SCAN": -0.86, "HSE06": -0.89, "DD-PBE0": -1.29, "HISS": -1.4, "HSE06, relaxed": -0.91}, {"member": "cell 4, site 118 (GaZn2)", "r²SCAN": -1.57, "HSE06": -1.73, "DD-PBE0": -2.17, "HISS": -2.46, "HSE06, relaxed": -1.75}, {"member": "cell 4, site 130 (InZn2)", "r²SCAN": -1.16, "HSE06": -1.23, "DD-PBE0": -1.65, "HISS": -1.79, "HSE06, relaxed": -1.25}, {"member": "cell 5, site 107 (InGaZn2)", "r²SCAN": -1.09, "HSE06": -1.27, "DD-PBE0": -1.71, "HISS": -1.96, "HSE06, relaxed": -1.29}, {"member": "cell 5, site 98 (InZn3)", "r²SCAN": -0.62, "HSE06": -0.58, "DD-PBE0": -0.99, "HISS": -1.07, "HSE06, relaxed": -0.6}, {"member": "cell 6, site 118 (In2Zn2)", "r²SCAN": -0.41, "HSE06": -0.52, "DD-PBE0": -0.95, "HISS": -1.11, "HSE06, relaxed": -0.55}, {"member": "cell 6, site 94 (Ga2Zn2)", "r²SCAN": -0.39, "HSE06": -0.39, "DD-PBE0": -0.8, "HISS": -0.88, "HSE06, relaxed": -0.42}], "agreement": {"margin": 0.05, "all methods": {"on_each_member's_sign": {"agree": 12, "disagree": 0}, "on_each_pair's_order": {"agree": 55, "disagree": 3, "too_close_to_tell": 8}}, "HSE06 against r²SCAN": {"on_each_member's_sign": {"agree": 12, "disagree": 0}, "on_each_pair's_order": {"agree": 59, "disagree": 0, "too_close_to_tell": 7}, "mean_difference": -0.0433, "mean_absolute_difference_as_percent_of_the_mean_size": 9.6, "mean_absolute_difference_in_changes_between_members_as_percent_of_their_mean_size": 23.7}, "DD-PBE0 against r²SCAN": {"on_each_member's_sign": {"agree": 12, "disagree": 0}, "on_each_pair's_order": {"agree": 58, "disagree": 1, "too_close_to_tell": 7}, "mean_difference": -0.457, "mean_absolute_difference_as_percent_of_the_mean_size": 54.7, "mean_absolute_difference_in_changes_between_members_as_percent_of_their_mean_size": 28.7}, "HISS against r²SCAN": {"on_each_member's_sign": {"agree": 12, "disagree": 0}, "on_each_pair's_order": {"agree": 55, "disagree": 3, "too_close_to_tell": 8}, "mean_difference": -0.58, "mean_absolute_difference_as_percent_of_the_mean_size": 69.5, "mean_absolute_difference_in_changes_between_members_as_percent_of_their_mean_size": 55.7}, "HSE06, relaxed against r²SCAN": {"on_each_member's_sign": {"agree": 12, "disagree": 0}, "on_each_pair's_order": {"agree": 58, "disagree": 0, "too_close_to_tell": 8}, "mean_difference": -0.0625, "mean_absolute_difference_as_percent_of_the_mean_size": 11.1, "mean_absolute_difference_in_changes_between_members_as_percent_of_their_mean_size": 24.2}}}, {"quantity": "the level (0/−1) from the conduction edge, in eV", "methods_and_checks": ["Plane-wave PAW DFT in our DFT code, in periodic amorphous cells of about 72 metal atoms that a learned potential quenched and r²SCAN relaxed. r²SCAN found the structures, and the hybrids are single points there. DD-PBE0 has 1/ε∞ of exact exchange, and HISS is a double range-separated hybrid. Each site is an O that was chosen at random, apart from its cell's others. \"HSE06, relaxed\" is no single point, but has each structure converged again in HSE06. At each charge DFT relaxed starting structures about the site. Where a first round of those gave a form of the wanted sort, with an even number of electrons, a learned potential proposed more. The lowest form of that sort was taken, which needn't be the lowest in the cell. Where hops were searched, it then settled, step by step, into any lower minimum that it reaches with its charge kept, either over less than 0.2 eV or, if that minimum is no hop away, by a way no higher than its lowest hop. The film wasn't annealed about it. At −1 it's the ion N³⁻ at the chosen O's site, or within 2.5 Å of it. At 0 that N has one hole, and at +1 it's bonded to a neighbouring O, wherever the two then lie. A lone N with two holes, or one that is bonded to several O, wasn't searched. A single hole counts as trapped if two atoms have at least 0.45 of its spin in r²SCAN, by Hirshfeld's moments. r²SCAN tends to spread a hole, and to distort the film too little about it. It may find none where a hybrid would, and the hybrids' single points may bind one too weakly. That, or a missed form, would make the correlation energy U too low. A formation energy has the Fermi level at the same method's conduction edge, counts N from ½N₂ and O from ½O₂ at rest, and has Kumagai and Oba's correction for a charge's images. A level (q/q′) is the Fermi level at which those charges' lowest forms tie. Unless they say otherwise, levels are counted from the same method's conduction edge in the perfect cell, with its atoms at rest, so a positive one is in the band. The valence edge is that cell's highest filled level, and a level under it means that the holes would rather be in the band. Two charges' forms may lie at different places, and what is calculated from both then includes the energy of that move. A site that has no such form, as one that traps nothing, has no value. At 30 sites of ten such defects in three compositions, r²SCAN's search was repeated with up to twice the starts and other random shakes. Of their 55 forms, 51 kept their energy within 0.05 eV. The other four differed by 0.3 to 0.5 eV (20 to 35% of r²SCAN's mean gap), two each way, so a search can miss a lower form. In cells four times as large, relaxed again in r²SCAN at the lower cutoff and with no new search, 55 formation energies moved by 0.13 eV, and 39 levels by 0.12 (root mean squares; both about 9% of that gap). Those of charged added O, of two holes and of two trapped electrons moved by up to 0.5. At the same structures, 16 r²SCAN levels differed in VASP by 0.04 eV, and 47 formation energies by 0.08 (root mean squares; 3 and 6% of that gap). From each method's conduction edge, 27 two-electron levels of added O, and of N, F or Cl in an O's place, lay on average 0.60 eV higher in r²SCAN than in the RPA with G₀W₀'s edge, and 0.42 higher in HSE06 (20 and 14% of G₀W₀'s gap). DD-PBE0's and HISS's differed from the RPA's by 2 and 4% of it (root mean squares). No energy or level of this defect in an amorphous film was compared with a measurement, so those and their trends with composition are unchecked. In crystals, the enthalpies of making Zn₃N₂, GaN and InN from their metals' oxides and N₂, with O₂ given off, were compared with measured ones, at 298 K and with r²SCAN's harmonic modes. HSE06's were 8% too low (0.39 eV for each N; a root mean square), which misses our bar of 0.2 eV, DD-PBE0's 8%, r²SCAN's 6% and HISS's 3%. HSE06's changes between metals were off by 22% of the measured changes, within our bar of 50%. In crystalline ZnO, the (0/−1) level's depth under the conduction edge was compared with a measured optical threshold. HSE06's was 45% too shallow (0.95 eV), which misses our bar of 0.3 eV, r²SCAN's 72%, DD-PBE0's 30% and HISS's 27%, though a threshold can overstate a level's depth. There HSE06 puts most of the neutral form's hole on N, as is observed. The level's change between oxides is unchecked. HSE06's gap of amorphous InGaZnO₄ is 21% under measured ones, and DD-PBE0's and HISS's are 8 to 9% over."], "members": [{"member": "cell 1, site 103 (Zn4)", "r²SCAN": -0.67, "HSE06": -1.08, "DD-PBE0": -1.46, "HISS": -1.34, "HSE06, relaxed": -1.1}, {"member": "cell 1, site 83 (Ga2Zn)", "r²SCAN": -0.54, "HSE06": -0.83, "DD-PBE0": -1.19, "HISS": -0.98, "HSE06, relaxed": -0.87}, {"member": "cell 2, site 110 (Zn4)", "note": "One of its forms is shallow in r²SCAN.", "r²SCAN": -0.33, "HSE06": -0.73, "DD-PBE0": -1.11, "HISS": -1.05, "HSE06, relaxed": -0.74}, {"member": "cell 2, site 146 (InGaZn)", "note": "Its defect led to a lower form of the cell.", "r²SCAN": -0.15, "HSE06": -0.45, "DD-PBE0": -0.8, "HISS": -0.61, "HSE06, relaxed": -0.48}, {"member": "cell 3, site 128 (InZn3)", "note": "One of its forms is shallow in r²SCAN.", "r²SCAN": -0.18, "HSE06": -0.55, "DD-PBE0": -0.93, "HISS": -0.86, "HSE06, relaxed": -0.58}, {"member": "cell 3, site 145 (GaZn2)", "r²SCAN": -0.22, "HSE06": -0.53, "DD-PBE0": -0.88, "HISS": -0.64, "HSE06, relaxed": -0.55}, {"member": "cell 4, site 118 (GaZn2)", "note": "One of its forms is shallow in r²SCAN.", "r²SCAN": 0.39, "HSE06": 0.12, "DD-PBE0": -0.24, "HISS": -0.06, "HSE06, relaxed": 0.1}, {"member": "cell 4, site 130 (InZn2)", "r²SCAN": -0.37, "HSE06": -0.73, "DD-PBE0": -1.1, "HISS": -1.04, "HSE06, relaxed": -0.75}, {"member": "cell 5, site 107 (InGaZn2)", "r²SCAN": -0.63, "HSE06": -1.01, "DD-PBE0": -1.38, "HISS": -1.3, "HSE06, relaxed": -1.03}, {"member": "cell 5, site 98 (InZn3)", "note": "One of its forms is shallow in r²SCAN.", "r²SCAN": -0.29, "HSE06": -0.67, "DD-PBE0": -1.05, "HISS": -0.96, "HSE06, relaxed": -0.69}, {"member": "cell 6, site 118 (In2Zn2)", "r²SCAN": -0.55, "HSE06": -0.85, "DD-PBE0": -1.2, "HISS": -0.97, "HSE06, relaxed": -0.88}, {"member": "cell 6, site 94 (Ga2Zn2)", "r²SCAN": -0.59, "HSE06": -1.0, "DD-PBE0": -1.39, "HISS": -1.36, "HSE06, relaxed": -1.04}], "agreement": {"margin": 0.05, "all methods": {"on_each_member's_sign": {"agree": 11, "disagree": 1}, "on_each_pair's_order": {"agree": 48, "disagree": 4, "too_close_to_tell": 14}}, "HSE06 against r²SCAN": {"on_each_member's_sign": {"agree": 12, "disagree": 0}, "on_each_pair's_order": {"agree": 57, "disagree": 0, "too_close_to_tell": 9}, "mean_difference": -0.348, "mean_absolute_difference_as_percent_of_the_mean_size": 85.1, "mean_absolute_difference_in_changes_between_members_as_percent_of_their_mean_size": 18.5}, "DD-PBE0 against r²SCAN": {"on_each_member's_sign": {"agree": 11, "disagree": 1}, "on_each_pair's_order": {"agree": 56, "disagree": 0, "too_close_to_tell": 10}, "mean_difference": -0.717, "mean_absolute_difference_as_percent_of_the_mean_size": 175.2, "mean_absolute_difference_in_changes_between_members_as_percent_of_their_mean_size": 22.9}, "HISS against r²SCAN": {"on_each_member's_sign": {"agree": 11, "disagree": 1}, "on_each_pair's_order": {"agree": 49, "disagree": 4, "too_close_to_tell": 13}, "mean_difference": -0.587, "mean_absolute_difference_as_percent_of_the_mean_size": 143.4, "mean_absolute_difference_in_changes_between_members_as_percent_of_their_mean_size": 46.8}, "HSE06, relaxed against r²SCAN": {"on_each_member's_sign": {"agree": 12, "disagree": 0}, "on_each_pair's_order": {"agree": 57, "disagree": 0, "too_close_to_tell": 9}, "mean_difference": -0.373, "mean_absolute_difference_as_percent_of_the_mean_size": 91.2, "mean_absolute_difference_in_changes_between_members_as_percent_of_their_mean_size": 17.8}}}, {"quantity": "the level (+1/−1) over the valence edge, in eV", "methods_and_checks": ["Plane-wave PAW DFT in our DFT code, in periodic amorphous cells of about 72 metal atoms that a learned potential quenched and r²SCAN relaxed. r²SCAN found the structures, and the hybrids are single points there. DD-PBE0 has 1/ε∞ of exact exchange, and HISS is a double range-separated hybrid. Each site is an O that was chosen at random, apart from its cell's others. \"HSE06, relaxed\" is no single point, but has each structure converged again in HSE06. At each charge DFT relaxed starting structures about the site. Where a first round of those gave a form of the wanted sort, with an even number of electrons, a learned potential proposed more. The lowest form of that sort was taken, which needn't be the lowest in the cell. Where hops were searched, it then settled, step by step, into any lower minimum that it reaches with its charge kept, either over less than 0.2 eV or, if that minimum is no hop away, by a way no higher than its lowest hop. The film wasn't annealed about it. At −1 it's the ion N³⁻ at the chosen O's site, or within 2.5 Å of it. At 0 that N has one hole, and at +1 it's bonded to a neighbouring O, wherever the two then lie. A lone N with two holes, or one that is bonded to several O, wasn't searched. A single hole counts as trapped if two atoms have at least 0.45 of its spin in r²SCAN, by Hirshfeld's moments. r²SCAN tends to spread a hole, and to distort the film too little about it. It may find none where a hybrid would, and the hybrids' single points may bind one too weakly. That, or a missed form, would make the correlation energy U too low. A formation energy has the Fermi level at the same method's conduction edge, counts N from ½N₂ and O from ½O₂ at rest, and has Kumagai and Oba's correction for a charge's images. A level (q/q′) is the Fermi level at which those charges' lowest forms tie. Unless they say otherwise, levels are counted from the same method's conduction edge in the perfect cell, with its atoms at rest, so a positive one is in the band. The valence edge is that cell's highest filled level, and a level under it means that the holes would rather be in the band. Two charges' forms may lie at different places, and what is calculated from both then includes the energy of that move. A site that has no such form, as one that traps nothing, has no value. At 30 sites of ten such defects in three compositions, r²SCAN's search was repeated with up to twice the starts and other random shakes. Of their 55 forms, 51 kept their energy within 0.05 eV. The other four differed by 0.3 to 0.5 eV (20 to 35% of r²SCAN's mean gap), two each way, so a search can miss a lower form. In cells four times as large, relaxed again in r²SCAN at the lower cutoff and with no new search, 55 formation energies moved by 0.13 eV, and 39 levels by 0.12 (root mean squares; both about 9% of that gap). Those of charged added O, of two holes and of two trapped electrons moved by up to 0.5. At the same structures, 16 r²SCAN levels differed in VASP by 0.04 eV, and 47 formation energies by 0.08 (root mean squares; 3 and 6% of that gap). From each method's conduction edge, 27 two-electron levels of added O, and of N, F or Cl in an O's place, lay on average 0.60 eV higher in r²SCAN than in the RPA with G₀W₀'s edge, and 0.42 higher in HSE06 (20 and 14% of G₀W₀'s gap). DD-PBE0's and HISS's differed from the RPA's by 2 and 4% of it (root mean squares). No energy or level of this defect in an amorphous film was compared with a measurement, so those and their trends with composition are unchecked. In crystals, the enthalpies of making Zn₃N₂, GaN and InN from their metals' oxides and N₂, with O₂ given off, were compared with measured ones, at 298 K and with r²SCAN's harmonic modes. HSE06's were 8% too low (0.39 eV for each N; a root mean square), which misses our bar of 0.2 eV, DD-PBE0's 8%, r²SCAN's 6% and HISS's 3%. HSE06's changes between metals were off by 22% of the measured changes, within our bar of 50%. In crystalline ZnO, the (0/−1) level's depth under the conduction edge was compared with a measured optical threshold. HSE06's was 45% too shallow (0.95 eV), which misses our bar of 0.3 eV, r²SCAN's 72%, DD-PBE0's 30% and HISS's 27%, though a threshold can overstate a level's depth. There HSE06 puts most of the neutral form's hole on N, as is observed. The level's change between oxides is unchecked. HSE06's gap of amorphous InGaZnO₄ is 21% under measured ones, and DD-PBE0's and HISS's are 8 to 9% over."], "members": [{"member": "cell 1, site 103 (Zn4)", "r²SCAN": 0.38, "HSE06": 1.38, "DD-PBE0": 1.9, "HISS": 1.92, "HSE06, relaxed": 1.41}, {"member": "cell 1, site 83 (Ga2Zn)", "r²SCAN": 0.43, "HSE06": 1.45, "DD-PBE0": 1.98, "HISS": 2.03, "HSE06, relaxed": 1.47}, {"member": "cell 2, site 110 (Zn4)", "note": "One of its forms is shallow in r²SCAN.", "r²SCAN": 0.65, "HSE06": 1.66, "DD-PBE0": 2.19, "HISS": 2.29, "HSE06, relaxed": 1.68}, {"member": "cell 2, site 146 (InGaZn)", "note": "Its defect led to a lower form of the cell.", "r²SCAN": 1.01, "HSE06": 1.97, "DD-PBE0": 2.49, "HISS": 2.48, "HSE06, relaxed": 1.99}, {"member": "cell 3, site 128 (InZn3)", "note": "One of its forms is shallow in r²SCAN.", "r²SCAN": 0.64, "HSE06": 1.56, "DD-PBE0": 2.07, "HISS": 1.97, "HSE06, relaxed": 1.6}, {"member": "cell 3, site 145 (GaZn2)", "r²SCAN": 0.68, "HSE06": 1.67, "DD-PBE0": 2.21, "HISS": 2.25, "HSE06, relaxed": 1.71}, {"member": "cell 4, site 118 (GaZn2)", "note": "One of its forms is shallow in r²SCAN.", "r²SCAN": 0.66, "HSE06": 1.61, "DD-PBE0": 2.12, "HISS": 2.05, "HSE06, relaxed": 1.63}, {"member": "cell 4, site 130 (InZn2)", "r²SCAN": 0.48, "HSE06": 1.43, "DD-PBE0": 1.94, "HISS": 1.9, "HSE06, relaxed": 1.46}, {"member": "cell 5, site 107 (InGaZn2)", "r²SCAN": 0.3, "HSE06": 1.19, "DD-PBE0": 1.69, "HISS": 1.58, "HSE06, relaxed": 1.2}, {"member": "cell 5, site 98 (InZn3)", "note": "One of its forms is shallow in r²SCAN.", "r²SCAN": 0.7, "HSE06": 1.71, "DD-PBE0": 2.23, "HISS": 2.2, "HSE06, relaxed": 1.72}, {"member": "cell 6, site 118 (In2Zn2)", "r²SCAN": 0.68, "HSE06": 1.67, "DD-PBE0": 2.19, "HISS": 2.2, "HSE06, relaxed": 1.71}, {"member": "cell 6, site 94 (Ga2Zn2)", "r²SCAN": 0.67, "HSE06": 1.65, "DD-PBE0": 2.17, "HISS": 2.13, "HSE06, relaxed": 1.69}], "agreement": {"margin": 0.05, "all methods": {"on_each_member's_sign": {"agree": 12, "disagree": 0}, "on_each_pair's_order": {"agree": 40, "disagree": 1, "too_close_to_tell": 25}}, "HSE06 against r²SCAN": {"on_each_member's_sign": {"agree": 12, "disagree": 0}, "on_each_pair's_order": {"agree": 43, "disagree": 0, "too_close_to_tell": 23}, "mean_difference": 0.973, "mean_absolute_difference_as_percent_of_the_mean_size": 160.3, "mean_absolute_difference_in_changes_between_members_as_percent_of_their_mean_size": 22.2}, "DD-PBE0 against r²SCAN": {"on_each_member's_sign": {"agree": 12, "disagree": 0}, "on_each_pair's_order": {"agree": 43, "disagree": 0, "too_close_to_tell": 23}, "mean_difference": 1.49, "mean_absolute_difference_as_percent_of_the_mean_size": 245.9, "mean_absolute_difference_in_changes_between_members_as_percent_of_their_mean_size": 27.5}, "HISS against r²SCAN": {"on_each_member's_sign": {"agree": 12, "disagree": 0}, "on_each_pair's_order": {"agree": 40, "disagree": 1, "too_close_to_tell": 25}, "mean_difference": 1.48, "mean_absolute_difference_as_percent_of_the_mean_size": 243.4, "mean_absolute_difference_in_changes_between_members_as_percent_of_their_mean_size": 62.5}, "HSE06, relaxed against r²SCAN": {"on_each_member's_sign": {"agree": 12, "disagree": 0}, "on_each_pair's_order": {"agree": 43, "disagree": 0, "too_close_to_tell": 23}, "mean_difference": 0.999, "mean_absolute_difference_as_percent_of_the_mean_size": 164.7, "mean_absolute_difference_in_changes_between_members_as_percent_of_their_mean_size": 22.1}}}, {"quantity": "the level (+1/0) over the valence edge, in eV", "methods_and_checks": ["Plane-wave PAW DFT in our DFT code, in periodic amorphous cells of about 72 metal atoms that a learned potential quenched and r²SCAN relaxed. r²SCAN found the structures, and the hybrids are single points there. DD-PBE0 has 1/ε∞ of exact exchange, and HISS is a double range-separated hybrid. Each site is an O that was chosen at random, apart from its cell's others. \"HSE06, relaxed\" is no single point, but has each structure converged again in HSE06. At each charge DFT relaxed starting structures about the site. Where a first round of those gave a form of the wanted sort, with an even number of electrons, a learned potential proposed more. The lowest form of that sort was taken, which needn't be the lowest in the cell. Where hops were searched, it then settled, step by step, into any lower minimum that it reaches with its charge kept, either over less than 0.2 eV or, if that minimum is no hop away, by a way no higher than its lowest hop. The film wasn't annealed about it. At −1 it's the ion N³⁻ at the chosen O's site, or within 2.5 Å of it. At 0 that N has one hole, and at +1 it's bonded to a neighbouring O, wherever the two then lie. A lone N with two holes, or one that is bonded to several O, wasn't searched. A single hole counts as trapped if two atoms have at least 0.45 of its spin in r²SCAN, by Hirshfeld's moments. r²SCAN tends to spread a hole, and to distort the film too little about it. It may find none where a hybrid would, and the hybrids' single points may bind one too weakly. That, or a missed form, would make the correlation energy U too low. A formation energy has the Fermi level at the same method's conduction edge, counts N from ½N₂ and O from ½O₂ at rest, and has Kumagai and Oba's correction for a charge's images. A level (q/q′) is the Fermi level at which those charges' lowest forms tie. Unless they say otherwise, levels are counted from the same method's conduction edge in the perfect cell, with its atoms at rest, so a positive one is in the band. The valence edge is that cell's highest filled level, and a level under it means that the holes would rather be in the band. Two charges' forms may lie at different places, and what is calculated from both then includes the energy of that move. A site that has no such form, as one that traps nothing, has no value. At 30 sites of ten such defects in three compositions, r²SCAN's search was repeated with up to twice the starts and other random shakes. Of their 55 forms, 51 kept their energy within 0.05 eV. The other four differed by 0.3 to 0.5 eV (20 to 35% of r²SCAN's mean gap), two each way, so a search can miss a lower form. In cells four times as large, relaxed again in r²SCAN at the lower cutoff and with no new search, 55 formation energies moved by 0.13 eV, and 39 levels by 0.12 (root mean squares; both about 9% of that gap). Those of charged added O, of two holes and of two trapped electrons moved by up to 0.5. At the same structures, 16 r²SCAN levels differed in VASP by 0.04 eV, and 47 formation energies by 0.08 (root mean squares; 3 and 6% of that gap). From each method's conduction edge, 27 two-electron levels of added O, and of N, F or Cl in an O's place, lay on average 0.60 eV higher in r²SCAN than in the RPA with G₀W₀'s edge, and 0.42 higher in HSE06 (20 and 14% of G₀W₀'s gap). DD-PBE0's and HISS's differed from the RPA's by 2 and 4% of it (root mean squares). No energy or level of this defect in an amorphous film was compared with a measurement, so those and their trends with composition are unchecked. In crystals, the enthalpies of making Zn₃N₂, GaN and InN from their metals' oxides and N₂, with O₂ given off, were compared with measured ones, at 298 K and with r²SCAN's harmonic modes. HSE06's were 8% too low (0.39 eV for each N; a root mean square), which misses our bar of 0.2 eV, DD-PBE0's 8%, r²SCAN's 6% and HISS's 3%. HSE06's changes between metals were off by 22% of the measured changes, within our bar of 50%. In crystalline ZnO, the (0/−1) level's depth under the conduction edge was compared with a measured optical threshold. HSE06's was 45% too shallow (0.95 eV), which misses our bar of 0.3 eV, r²SCAN's 72%, DD-PBE0's 30% and HISS's 27%, though a threshold can overstate a level's depth. There HSE06 puts most of the neutral form's hole on N, as is observed. The level's change between oxides is unchecked. HSE06's gap of amorphous InGaZnO₄ is 21% under measured ones, and DD-PBE0's and HISS's are 8 to 9% over."], "members": [{"member": "cell 1, site 103 (Zn4)", "r²SCAN": 0.23, "HSE06": 1.46, "DD-PBE0": 1.97, "HISS": 1.9, "HSE06, relaxed": 1.49}, {"member": "cell 1, site 83 (Ga2Zn)", "r²SCAN": 0.2, "HSE06": 1.36, "DD-PBE0": 1.86, "HISS": 1.76, "HSE06, relaxed": 1.39}, {"member": "cell 2, site 110 (Zn4)", "r²SCAN": 0.38, "HSE06": 1.65, "DD-PBE0": 2.19, "HISS": 2.34, "HSE06, relaxed": 1.67}, {"member": "cell 2, site 146 (InGaZn)", "note": "Its defect led to a lower form of the cell.", "r²SCAN": 1.04, "HSE06": 2.12, "DD-PBE0": 2.61, "HISS": 2.44, "HSE06, relaxed": 2.15}, {"member": "cell 3, site 128 (InZn3)", "r²SCAN": 0.25, "HSE06": 1.29, "DD-PBE0": 1.77, "HISS": 1.52, "HSE06, relaxed": 1.33}, {"member": "cell 3, site 145 (GaZn2)", "r²SCAN": 0.36, "HSE06": 1.5, "DD-PBE0": 2.0, "HISS": 1.88, "HSE06, relaxed": 1.53}, {"member": "cell 4, site 118 (GaZn2)", "r²SCAN": -0.32, "HSE06": 0.69, "DD-PBE0": 1.15, "HISS": 0.86, "HSE06, relaxed": 0.71}, {"member": "cell 4, site 130 (InZn2)", "r²SCAN": 0.09, "HSE06": 1.18, "DD-PBE0": 1.67, "HISS": 1.52, "HSE06, relaxed": 1.21}, {"member": "cell 5, site 107 (InGaZn2)", "r²SCAN": 0.07, "HSE06": 1.06, "DD-PBE0": 1.53, "HISS": 1.25, "HSE06, relaxed": 1.07}, {"member": "cell 5, site 98 (InZn3)", "r²SCAN": 0.54, "HSE06": 1.75, "DD-PBE0": 2.26, "HISS": 2.15, "HSE06, relaxed": 1.76}, {"member": "cell 6, site 118 (In2Zn2)", "r²SCAN": 0.75, "HSE06": 1.83, "DD-PBE0": 2.31, "HISS": 2.13, "HSE06, relaxed": 1.88}, {"member": "cell 6, site 94 (Ga2Zn2)", "r²SCAN": 0.78, "HSE06": 1.96, "DD-PBE0": 2.47, "HISS": 2.37, "HSE06, relaxed": 2.0}], "agreement": {"margin": 0.05, "all methods": {"on_each_member's_sign": {"agree": 11, "disagree": 1}, "on_each_pair's_order": {"agree": 54, "disagree": 2, "too_close_to_tell": 10}}, "HSE06 against r²SCAN": {"on_each_member's_sign": {"agree": 11, "disagree": 1}, "on_each_pair's_order": {"agree": 59, "disagree": 0, "too_close_to_tell": 7}, "mean_difference": 1.12, "mean_absolute_difference_as_percent_of_the_mean_size": 269.1, "mean_absolute_difference_in_changes_between_members_as_percent_of_their_mean_size": 24.9}, "DD-PBE0 against r²SCAN": {"on_each_member's_sign": {"agree": 11, "disagree": 1}, "on_each_pair's_order": {"agree": 58, "disagree": 0, "too_close_to_tell": 8}, "mean_difference": 1.62, "mean_absolute_difference_as_percent_of_the_mean_size": 387.6, "mean_absolute_difference_in_changes_between_members_as_percent_of_their_mean_size": 30.7}, "HISS against r²SCAN": {"on_each_member's_sign": {"agree": 11, "disagree": 1}, "on_each_pair's_order": {"agree": 54, "disagree": 2, "too_close_to_tell": 10}, "mean_difference": 1.48, "mean_absolute_difference_as_percent_of_the_mean_size": 354.3, "mean_absolute_difference_in_changes_between_members_as_percent_of_their_mean_size": 60.2}, "HSE06, relaxed against r²SCAN": {"on_each_member's_sign": {"agree": 11, "disagree": 1}, "on_each_pair's_order": {"agree": 59, "disagree": 0, "too_close_to_tell": 7}, "mean_difference": 1.15, "mean_absolute_difference_as_percent_of_the_mean_size": 275.8, "mean_absolute_difference_in_changes_between_members_as_percent_of_their_mean_size": 24.9}}}, {"quantity": "the level (0/−1) over the valence edge, in eV", "methods_and_checks": ["Plane-wave PAW DFT in our DFT code, in periodic amorphous cells of about 72 metal atoms that a learned potential quenched and r²SCAN relaxed. r²SCAN found the structures, and the hybrids are single points there. DD-PBE0 has 1/ε∞ of exact exchange, and HISS is a double range-separated hybrid. Each site is an O that was chosen at random, apart from its cell's others. \"HSE06, relaxed\" is no single point, but has each structure converged again in HSE06. At each charge DFT relaxed starting structures about the site. Where a first round of those gave a form of the wanted sort, with an even number of electrons, a learned potential proposed more. The lowest form of that sort was taken, which needn't be the lowest in the cell. Where hops were searched, it then settled, step by step, into any lower minimum that it reaches with its charge kept, either over less than 0.2 eV or, if that minimum is no hop away, by a way no higher than its lowest hop. The film wasn't annealed about it. At −1 it's the ion N³⁻ at the chosen O's site, or within 2.5 Å of it. At 0 that N has one hole, and at +1 it's bonded to a neighbouring O, wherever the two then lie. A lone N with two holes, or one that is bonded to several O, wasn't searched. A single hole counts as trapped if two atoms have at least 0.45 of its spin in r²SCAN, by Hirshfeld's moments. r²SCAN tends to spread a hole, and to distort the film too little about it. It may find none where a hybrid would, and the hybrids' single points may bind one too weakly. That, or a missed form, would make the correlation energy U too low. A formation energy has the Fermi level at the same method's conduction edge, counts N from ½N₂ and O from ½O₂ at rest, and has Kumagai and Oba's correction for a charge's images. A level (q/q′) is the Fermi level at which those charges' lowest forms tie. Unless they say otherwise, levels are counted from the same method's conduction edge in the perfect cell, with its atoms at rest, so a positive one is in the band. The valence edge is that cell's highest filled level, and a level under it means that the holes would rather be in the band. Two charges' forms may lie at different places, and what is calculated from both then includes the energy of that move. A site that has no such form, as one that traps nothing, has no value. At 30 sites of ten such defects in three compositions, r²SCAN's search was repeated with up to twice the starts and other random shakes. Of their 55 forms, 51 kept their energy within 0.05 eV. The other four differed by 0.3 to 0.5 eV (20 to 35% of r²SCAN's mean gap), two each way, so a search can miss a lower form. In cells four times as large, relaxed again in r²SCAN at the lower cutoff and with no new search, 55 formation energies moved by 0.13 eV, and 39 levels by 0.12 (root mean squares; both about 9% of that gap). Those of charged added O, of two holes and of two trapped electrons moved by up to 0.5. At the same structures, 16 r²SCAN levels differed in VASP by 0.04 eV, and 47 formation energies by 0.08 (root mean squares; 3 and 6% of that gap). From each method's conduction edge, 27 two-electron levels of added O, and of N, F or Cl in an O's place, lay on average 0.60 eV higher in r²SCAN than in the RPA with G₀W₀'s edge, and 0.42 higher in HSE06 (20 and 14% of G₀W₀'s gap). DD-PBE0's and HISS's differed from the RPA's by 2 and 4% of it (root mean squares). No energy or level of this defect in an amorphous film was compared with a measurement, so those and their trends with composition are unchecked. In crystals, the enthalpies of making Zn₃N₂, GaN and InN from their metals' oxides and N₂, with O₂ given off, were compared with measured ones, at 298 K and with r²SCAN's harmonic modes. HSE06's were 8% too low (0.39 eV for each N; a root mean square), which misses our bar of 0.2 eV, DD-PBE0's 8%, r²SCAN's 6% and HISS's 3%. HSE06's changes between metals were off by 22% of the measured changes, within our bar of 50%. In crystalline ZnO, the (0/−1) level's depth under the conduction edge was compared with a measured optical threshold. HSE06's was 45% too shallow (0.95 eV), which misses our bar of 0.3 eV, r²SCAN's 72%, DD-PBE0's 30% and HISS's 27%, though a threshold can overstate a level's depth. There HSE06 puts most of the neutral form's hole on N, as is observed. The level's change between oxides is unchecked. HSE06's gap of amorphous InGaZnO₄ is 21% under measured ones, and DD-PBE0's and HISS's are 8 to 9% over."], "members": [{"member": "cell 1, site 103 (Zn4)", "r²SCAN": 0.53, "HSE06": 1.3, "DD-PBE0": 1.84, "HISS": 1.94, "HSE06, relaxed": 1.32}, {"member": "cell 1, site 83 (Ga2Zn)", "r²SCAN": 0.66, "HSE06": 1.55, "DD-PBE0": 2.11, "HISS": 2.3, "HSE06, relaxed": 1.56}, {"member": "cell 2, site 110 (Zn4)", "note": "One of its forms is shallow in r²SCAN.", "r²SCAN": 0.92, "HSE06": 1.66, "DD-PBE0": 2.19, "HISS": 2.25, "HSE06, relaxed": 1.69}, {"member": "cell 2, site 146 (InGaZn)", "note": "Its defect led to a lower form of the cell.", "r²SCAN": 0.99, "HSE06": 1.82, "DD-PBE0": 2.37, "HISS": 2.53, "HSE06, relaxed": 1.84}, {"member": "cell 3, site 128 (InZn3)", "note": "One of its forms is shallow in r²SCAN.", "r²SCAN": 1.04, "HSE06": 1.83, "DD-PBE0": 2.36, "HISS": 2.42, "HSE06, relaxed": 1.86}, {"member": "cell 3, site 145 (GaZn2)", "r²SCAN": 1.0, "HSE06": 1.85, "DD-PBE0": 2.41, "HISS": 2.63, "HSE06, relaxed": 1.88}, {"member": "cell 4, site 118 (GaZn2)", "note": "One of its forms is shallow in r²SCAN.", "r²SCAN": 1.64, "HSE06": 2.54, "DD-PBE0": 3.08, "HISS": 3.25, "HSE06, relaxed": 2.55}, {"member": "cell 4, site 130 (InZn2)", "r²SCAN": 0.88, "HSE06": 1.68, "DD-PBE0": 2.22, "HISS": 2.27, "HSE06, relaxed": 1.7}, {"member": "cell 5, site 107 (InGaZn2)", "r²SCAN": 0.53, "HSE06": 1.32, "DD-PBE0": 1.86, "HISS": 1.91, "HSE06, relaxed": 1.32}, {"member": "cell 5, site 98 (InZn3)", "note": "One of its forms is shallow in r²SCAN.", "r²SCAN": 0.87, "HSE06": 1.66, "DD-PBE0": 2.19, "HISS": 2.26, "HSE06, relaxed": 1.67}, {"member": "cell 6, site 118 (In2Zn2)", "r²SCAN": 0.62, "HSE06": 1.51, "DD-PBE0": 2.07, "HISS": 2.28, "HSE06, relaxed": 1.54}, {"member": "cell 6, site 94 (Ga2Zn2)", "r²SCAN": 0.57, "HSE06": 1.35, "DD-PBE0": 1.87, "HISS": 1.88, "HSE06, relaxed": 1.39}], "agreement": {"margin": 0.05, "all methods": {"on_each_member's_sign": {"agree": 12, "disagree": 0}, "on_each_pair's_order": {"agree": 49, "disagree": 1, "too_close_to_tell": 16}}, "HSE06 against r²SCAN": {"on_each_member's_sign": {"agree": 12, "disagree": 0}, "on_each_pair's_order": {"agree": 55, "disagree": 0, "too_close_to_tell": 11}, "mean_difference": 0.818, "mean_absolute_difference_as_percent_of_the_mean_size": 95.8, "mean_absolute_difference_in_changes_between_members_as_percent_of_their_mean_size": 18.0}, "DD-PBE0 against r²SCAN": {"on_each_member's_sign": {"agree": 12, "disagree": 0}, "on_each_pair's_order": {"agree": 55, "disagree": 0, "too_close_to_tell": 11}, "mean_difference": 1.36, "mean_absolute_difference_as_percent_of_the_mean_size": 159.2, "mean_absolute_difference_in_changes_between_members_as_percent_of_their_mean_size": 21.7}, "HISS against r²SCAN": {"on_each_member's_sign": {"agree": 12, "disagree": 0}, "on_each_pair's_order": {"agree": 49, "disagree": 0, "too_close_to_tell": 17}, "mean_difference": 1.47, "mean_absolute_difference_as_percent_of_the_mean_size": 172.4, "mean_absolute_difference_in_changes_between_members_as_percent_of_their_mean_size": 44.6}, "HSE06, relaxed against r²SCAN": {"on_each_member's_sign": {"agree": 12, "disagree": 0}, "on_each_pair's_order": {"agree": 55, "disagree": 0, "too_close_to_tell": 11}, "mean_difference": 0.839, "mean_absolute_difference_as_percent_of_the_mean_size": 98.2, "mean_absolute_difference_in_changes_between_members_as_percent_of_their_mean_size": 17.8}}}, {"quantity": "the correlation energy U, which is the second electron's level less the first's, in eV", "methods_and_checks": ["Plane-wave PAW DFT in our DFT code, in periodic amorphous cells of about 72 metal atoms that a learned potential quenched and r²SCAN relaxed. r²SCAN found the structures, and the hybrids are single points there. DD-PBE0 has 1/ε∞ of exact exchange, and HISS is a double range-separated hybrid. Each site is an O that was chosen at random, apart from its cell's others. \"HSE06, relaxed\" is no single point, but has each structure converged again in HSE06. At each charge DFT relaxed starting structures about the site. Where a first round of those gave a form of the wanted sort, with an even number of electrons, a learned potential proposed more. The lowest form of that sort was taken, which needn't be the lowest in the cell. Where hops were searched, it then settled, step by step, into any lower minimum that it reaches with its charge kept, either over less than 0.2 eV or, if that minimum is no hop away, by a way no higher than its lowest hop. The film wasn't annealed about it. At −1 it's the ion N³⁻ at the chosen O's site, or within 2.5 Å of it. At 0 that N has one hole, and at +1 it's bonded to a neighbouring O, wherever the two then lie. A lone N with two holes, or one that is bonded to several O, wasn't searched. A single hole counts as trapped if two atoms have at least 0.45 of its spin in r²SCAN, by Hirshfeld's moments. r²SCAN tends to spread a hole, and to distort the film too little about it. It may find none where a hybrid would, and the hybrids' single points may bind one too weakly. That, or a missed form, would make the correlation energy U too low. A formation energy has the Fermi level at the same method's conduction edge, counts N from ½N₂ and O from ½O₂ at rest, and has Kumagai and Oba's correction for a charge's images. A level (q/q′) is the Fermi level at which those charges' lowest forms tie. Unless they say otherwise, levels are counted from the same method's conduction edge in the perfect cell, with its atoms at rest, so a positive one is in the band. The valence edge is that cell's highest filled level, and a level under it means that the holes would rather be in the band. Two charges' forms may lie at different places, and what is calculated from both then includes the energy of that move. A site that has no such form, as one that traps nothing, has no value. At 30 sites of ten such defects in three compositions, r²SCAN's search was repeated with up to twice the starts and other random shakes. Of their 55 forms, 51 kept their energy within 0.05 eV. The other four differed by 0.3 to 0.5 eV (20 to 35% of r²SCAN's mean gap), two each way, so a search can miss a lower form. In cells four times as large, relaxed again in r²SCAN at the lower cutoff and with no new search, 55 formation energies moved by 0.13 eV, and 39 levels by 0.12 (root mean squares; both about 9% of that gap). Those of charged added O, of two holes and of two trapped electrons moved by up to 0.5. At the same structures, 16 r²SCAN levels differed in VASP by 0.04 eV, and 47 formation energies by 0.08 (root mean squares; 3 and 6% of that gap). From each method's conduction edge, 27 two-electron levels of added O, and of N, F or Cl in an O's place, lay on average 0.60 eV higher in r²SCAN than in the RPA with G₀W₀'s edge, and 0.42 higher in HSE06 (20 and 14% of G₀W₀'s gap). DD-PBE0's and HISS's differed from the RPA's by 2 and 4% of it (root mean squares). No energy or level of this defect in an amorphous film was compared with a measurement, so those and their trends with composition are unchecked. In crystals, the enthalpies of making Zn₃N₂, GaN and InN from their metals' oxides and N₂, with O₂ given off, were compared with measured ones, at 298 K and with r²SCAN's harmonic modes. HSE06's were 8% too low (0.39 eV for each N; a root mean square), which misses our bar of 0.2 eV, DD-PBE0's 8%, r²SCAN's 6% and HISS's 3%. HSE06's changes between metals were off by 22% of the measured changes, within our bar of 50%. In crystalline ZnO, the (0/−1) level's depth under the conduction edge was compared with a measured optical threshold. HSE06's was 45% too shallow (0.95 eV), which misses our bar of 0.3 eV, r²SCAN's 72%, DD-PBE0's 30% and HISS's 27%, though a threshold can overstate a level's depth. There HSE06 puts most of the neutral form's hole on N, as is observed. The level's change between oxides is unchecked. HSE06's gap of amorphous InGaZnO₄ is 21% under measured ones, and DD-PBE0's and HISS's are 8 to 9% over."], "members": [{"member": "cell 1, site 103 (Zn4)", "r²SCAN": 0.3, "HSE06": -0.16, "DD-PBE0": -0.13, "HISS": 0.04, "HSE06, relaxed": -0.17}, {"member": "cell 1, site 83 (Ga2Zn)", "r²SCAN": 0.46, "HSE06": 0.19, "DD-PBE0": 0.25, "HISS": 0.53, "HSE06, relaxed": 0.17}, {"member": "cell 2, site 110 (Zn4)", "note": "One of its forms is shallow in r²SCAN.", "r²SCAN": 0.54, "HSE06": 0.02, "DD-PBE0": 0.0, "HISS": -0.09, "HSE06, relaxed": 0.02}, {"member": "cell 2, site 146 (InGaZn)", "note": "Its defect led to a lower form of the cell.", "r²SCAN": -0.05, "HSE06": -0.3, "DD-PBE0": -0.24, "HISS": 0.09, "HSE06, relaxed": -0.31}, {"member": "cell 3, site 128 (InZn3)", "note": "One of its forms is shallow in r²SCAN.", "r²SCAN": 0.79, "HSE06": 0.54, "DD-PBE0": 0.59, "HISS": 0.9, "HSE06, relaxed": 0.53}, {"member": "cell 3, site 145 (GaZn2)", "r²SCAN": 0.63, "HSE06": 0.36, "DD-PBE0": 0.41, "HISS": 0.75, "HSE06, relaxed": 0.35}, {"member": "cell 4, site 118 (GaZn2)", "note": "One of its forms is shallow in r²SCAN.", "r²SCAN": 1.96, "HSE06": 1.85, "DD-PBE0": 1.93, "HISS": 2.39, "HSE06, relaxed": 1.84}, {"member": "cell 4, site 130 (InZn2)", "r²SCAN": 0.79, "HSE06": 0.5, "DD-PBE0": 0.55, "HISS": 0.75, "HSE06, relaxed": 0.49}, {"member": "cell 5, site 107 (InGaZn2)", "r²SCAN": 0.47, "HSE06": 0.27, "DD-PBE0": 0.33, "HISS": 0.66, "HSE06, relaxed": 0.26}, {"member": "cell 5, site 98 (InZn3)", "note": "One of its forms is shallow in r²SCAN.", "r²SCAN": 0.33, "HSE06": -0.09, "DD-PBE0": -0.06, "HISS": 0.11, "HSE06, relaxed": -0.09}, {"member": "cell 6, site 118 (In2Zn2)", "r²SCAN": -0.14, "HSE06": -0.32, "DD-PBE0": -0.25, "HISS": 0.15, "HSE06, relaxed": -0.33}, {"member": "cell 6, site 94 (Ga2Zn2)", "r²SCAN": -0.2, "HSE06": -0.61, "DD-PBE0": -0.6, "HISS": -0.48, "HSE06, relaxed": -0.62}], "agreement": {"margin": 0.05, "all methods": {"on_each_member's_sign": {"agree": 7, "disagree": 5}, "on_each_pair's_order": {"agree": 51, "disagree": 8, "too_close_to_tell": 7}}, "HSE06 against r²SCAN": {"on_each_member's_sign": {"agree": 8, "disagree": 2, "too_close_to_tell": 2}, "on_each_pair's_order": {"agree": 60, "disagree": 2, "too_close_to_tell": 4}, "mean_difference": -0.302, "mean_absolute_difference_as_percent_of_the_mean_size": 54.5, "mean_absolute_difference_in_changes_between_members_as_percent_of_their_mean_size": 23.5}, "DD-PBE0 against r²SCAN": {"on_each_member's_sign": {"agree": 8, "disagree": 2, "too_close_to_tell": 2}, "on_each_pair's_order": {"agree": 60, "disagree": 2, "too_close_to_tell": 4}, "mean_difference": -0.258, "mean_absolute_difference_as_percent_of_the_mean_size": 46.5, "mean_absolute_difference_in_changes_between_members_as_percent_of_their_mean_size": 28.4}, "HISS against r²SCAN": {"on_each_member's_sign": {"agree": 8, "disagree": 2, "too_close_to_tell": 2}, "on_each_pair's_order": {"agree": 51, "disagree": 8, "too_close_to_tell": 7}, "mean_difference": -0.00667, "mean_absolute_difference_as_percent_of_the_mean_size": 41.7, "mean_absolute_difference_in_changes_between_members_as_percent_of_their_mean_size": 55.2}, "HSE06, relaxed against r²SCAN": {"on_each_member's_sign": {"agree": 8, "disagree": 2, "too_close_to_tell": 2}, "on_each_pair's_order": {"agree": 60, "disagree": 2, "too_close_to_tell": 4}, "mean_difference": -0.312, "mean_absolute_difference_as_percent_of_the_mean_size": 56.2, "mean_absolute_difference_in_changes_between_members_as_percent_of_their_mean_size": 23.1}}}, {"quantity": "the formation energy at charge +1, in eV", "methods_and_checks": ["Plane-wave PAW DFT in our DFT code, in periodic amorphous cells of about 72 metal atoms that a learned potential quenched and r²SCAN relaxed. r²SCAN found the structures, and the hybrids are single points there. DD-PBE0 has 1/ε∞ of exact exchange, and HISS is a double range-separated hybrid. Each site is an O that was chosen at random, apart from its cell's others. \"HSE06, relaxed\" is no single point, but has each structure converged again in HSE06. At each charge DFT relaxed starting structures about the site. Where a first round of those gave a form of the wanted sort, with an even number of electrons, a learned potential proposed more. The lowest form of that sort was taken, which needn't be the lowest in the cell. Where hops were searched, it then settled, step by step, into any lower minimum that it reaches with its charge kept, either over less than 0.2 eV or, if that minimum is no hop away, by a way no higher than its lowest hop. The film wasn't annealed about it. At −1 it's the ion N³⁻ at the chosen O's site, or within 2.5 Å of it. At 0 that N has one hole, and at +1 it's bonded to a neighbouring O, wherever the two then lie. A lone N with two holes, or one that is bonded to several O, wasn't searched. A single hole counts as trapped if two atoms have at least 0.45 of its spin in r²SCAN, by Hirshfeld's moments. r²SCAN tends to spread a hole, and to distort the film too little about it. It may find none where a hybrid would, and the hybrids' single points may bind one too weakly. That, or a missed form, would make the correlation energy U too low. A formation energy has the Fermi level at the same method's conduction edge, counts N from ½N₂ and O from ½O₂ at rest, and has Kumagai and Oba's correction for a charge's images. A level (q/q′) is the Fermi level at which those charges' lowest forms tie. Unless they say otherwise, levels are counted from the same method's conduction edge in the perfect cell, with its atoms at rest, so a positive one is in the band. The valence edge is that cell's highest filled level, and a level under it means that the holes would rather be in the band. Two charges' forms may lie at different places, and what is calculated from both then includes the energy of that move. A site that has no such form, as one that traps nothing, has no value. At 30 sites of ten such defects in three compositions, r²SCAN's search was repeated with up to twice the starts and other random shakes. Of their 55 forms, 51 kept their energy within 0.05 eV. The other four differed by 0.3 to 0.5 eV (20 to 35% of r²SCAN's mean gap), two each way, so a search can miss a lower form. In cells four times as large, relaxed again in r²SCAN at the lower cutoff and with no new search, 55 formation energies moved by 0.13 eV, and 39 levels by 0.12 (root mean squares; both about 9% of that gap). Those of charged added O, of two holes and of two trapped electrons moved by up to 0.5. At the same structures, 16 r²SCAN levels differed in VASP by 0.04 eV, and 47 formation energies by 0.08 (root mean squares; 3 and 6% of that gap). From each method's conduction edge, 27 two-electron levels of added O, and of N, F or Cl in an O's place, lay on average 0.60 eV higher in r²SCAN than in the RPA with G₀W₀'s edge, and 0.42 higher in HSE06 (20 and 14% of G₀W₀'s gap). DD-PBE0's and HISS's differed from the RPA's by 2 and 4% of it (root mean squares). No energy or level of this defect in an amorphous film was compared with a measurement, so those and their trends with composition are unchecked. In crystals, the enthalpies of making Zn₃N₂, GaN and InN from their metals' oxides and N₂, with O₂ given off, were compared with measured ones, at 298 K and with r²SCAN's harmonic modes. HSE06's were 8% too low (0.39 eV for each N; a root mean square), which misses our bar of 0.2 eV, DD-PBE0's 8%, r²SCAN's 6% and HISS's 3%. HSE06's changes between metals were off by 22% of the measured changes, within our bar of 50%. In crystalline ZnO, the (0/−1) level's depth under the conduction edge was compared with a measured optical threshold. HSE06's was 45% too shallow (0.95 eV), which misses our bar of 0.3 eV, r²SCAN's 72%, DD-PBE0's 30% and HISS's 27%, though a threshold can overstate a level's depth. There HSE06 puts most of the neutral form's hole on N, as is observed. The level's change between oxides is unchecked. HSE06's gap of amorphous InGaZnO₄ is 21% under measured ones, and DD-PBE0's and HISS's are 8 to 9% over."], "members": [{"member": "cell 1, site 103 (Zn4)", "r²SCAN": 5.44, "HSE06": 5.58, "DD-PBE0": 6.0, "HISS": 6.16, "HSE06, relaxed": 5.58}, {"member": "cell 1, site 83 (Ga2Zn)", "r²SCAN": 5.38, "HSE06": 5.51, "DD-PBE0": 5.93, "HISS": 6.07, "HSE06, relaxed": 5.52}, {"member": "cell 2, site 110 (Zn4)", "r²SCAN": 5.16, "HSE06": 5.28, "DD-PBE0": 5.67, "HISS": 5.66, "HSE06, relaxed": 5.28}, {"member": "cell 2, site 146 (InGaZn)", "note": "Its defect led to a lower form of the cell.", "r²SCAN": 4.8, "HSE06": 4.93, "DD-PBE0": 5.36, "HISS": 5.57, "HSE06, relaxed": 4.95}, {"member": "cell 3, site 128 (InZn3)", "r²SCAN": 5.72, "HSE06": 6.02, "DD-PBE0": 6.48, "HISS": 6.83, "HSE06, relaxed": 6.03}, {"member": "cell 3, site 145 (GaZn2)", "r²SCAN": 5.23, "HSE06": 5.4, "DD-PBE0": 5.8, "HISS": 5.96, "HSE06, relaxed": 5.41}, {"member": "cell 4, site 118 (GaZn2)", "r²SCAN": 5.8, "HSE06": 6.12, "DD-PBE0": 6.57, "HISS": 6.96, "HSE06, relaxed": 6.14}, {"member": "cell 4, site 130 (InZn2)", "r²SCAN": 5.51, "HSE06": 5.67, "DD-PBE0": 6.09, "HISS": 6.29, "HSE06, relaxed": 5.68}, {"member": "cell 5, site 107 (InGaZn2)", "r²SCAN": 5.69, "HSE06": 5.97, "DD-PBE0": 6.42, "HISS": 6.75, "HSE06, relaxed": 5.99}, {"member": "cell 5, site 98 (InZn3)", "r²SCAN": 5.31, "HSE06": 5.46, "DD-PBE0": 5.9, "HISS": 6.1, "HSE06, relaxed": 5.47}, {"member": "cell 6, site 118 (In2Zn2)", "r²SCAN": 5.09, "HSE06": 5.28, "DD-PBE0": 5.7, "HISS": 5.84, "HSE06, relaxed": 5.3}, {"member": "cell 6, site 94 (Ga2Zn2)", "r²SCAN": 4.93, "HSE06": 5.05, "DD-PBE0": 5.46, "HISS": 5.54, "HSE06, relaxed": 5.07}], "agreement": {"margin": 0.05, "all methods": {"on_each_member's_sign": {"agree": 12, "disagree": 0}, "on_each_pair's_order": {"agree": 62, "disagree": 1, "too_close_to_tell": 3}}, "HSE06 against r²SCAN": {"on_each_member's_sign": {"agree": 12, "disagree": 0}, "on_each_pair's_order": {"agree": 63, "disagree": 0, "too_close_to_tell": 3}, "mean_difference": 0.184, "mean_absolute_difference_as_percent_of_the_mean_size": 3.4, "mean_absolute_difference_in_changes_between_members_as_percent_of_their_mean_size": 21.3}, "DD-PBE0 against r²SCAN": {"on_each_member's_sign": {"agree": 12, "disagree": 0}, "on_each_pair's_order": {"agree": 63, "disagree": 0, "too_close_to_tell": 3}, "mean_difference": 0.61, "mean_absolute_difference_as_percent_of_the_mean_size": 11.4, "mean_absolute_difference_in_changes_between_members_as_percent_of_their_mean_size": 26.4}, "HISS against r²SCAN": {"on_each_member's_sign": {"agree": 12, "disagree": 0}, "on_each_pair's_order": {"agree": 62, "disagree": 1, "too_close_to_tell": 3}, "mean_difference": 0.806, "mean_absolute_difference_as_percent_of_the_mean_size": 15.1, "mean_absolute_difference_in_changes_between_members_as_percent_of_their_mean_size": 60.1}, "HSE06, relaxed against r²SCAN": {"on_each_member's_sign": {"agree": 12, "disagree": 0}, "on_each_pair's_order": {"agree": 63, "disagree": 0, "too_close_to_tell": 3}, "mean_difference": 0.197, "mean_absolute_difference_as_percent_of_the_mean_size": 3.7, "mean_absolute_difference_in_changes_between_members_as_percent_of_their_mean_size": 22.3}}}, {"quantity": "the formation energy at charge 0, in eV", "methods_and_checks": ["Plane-wave PAW DFT in our DFT code, in periodic amorphous cells of about 72 metal atoms that a learned potential quenched and r²SCAN relaxed. r²SCAN found the structures, and the hybrids are single points there. DD-PBE0 has 1/ε∞ of exact exchange, and HISS is a double range-separated hybrid. Each site is an O that was chosen at random, apart from its cell's others. \"HSE06, relaxed\" is no single point, but has each structure converged again in HSE06. At each charge DFT relaxed starting structures about the site. Where a first round of those gave a form of the wanted sort, with an even number of electrons, a learned potential proposed more. The lowest form of that sort was taken, which needn't be the lowest in the cell. Where hops were searched, it then settled, step by step, into any lower minimum that it reaches with its charge kept, either over less than 0.2 eV or, if that minimum is no hop away, by a way no higher than its lowest hop. The film wasn't annealed about it. At −1 it's the ion N³⁻ at the chosen O's site, or within 2.5 Å of it. At 0 that N has one hole, and at +1 it's bonded to a neighbouring O, wherever the two then lie. A lone N with two holes, or one that is bonded to several O, wasn't searched. A single hole counts as trapped if two atoms have at least 0.45 of its spin in r²SCAN, by Hirshfeld's moments. r²SCAN tends to spread a hole, and to distort the film too little about it. It may find none where a hybrid would, and the hybrids' single points may bind one too weakly. That, or a missed form, would make the correlation energy U too low. A formation energy has the Fermi level at the same method's conduction edge, counts N from ½N₂ and O from ½O₂ at rest, and has Kumagai and Oba's correction for a charge's images. A level (q/q′) is the Fermi level at which those charges' lowest forms tie. Unless they say otherwise, levels are counted from the same method's conduction edge in the perfect cell, with its atoms at rest, so a positive one is in the band. The valence edge is that cell's highest filled level, and a level under it means that the holes would rather be in the band. Two charges' forms may lie at different places, and what is calculated from both then includes the energy of that move. A site that has no such form, as one that traps nothing, has no value. At 30 sites of ten such defects in three compositions, r²SCAN's search was repeated with up to twice the starts and other random shakes. Of their 55 forms, 51 kept their energy within 0.05 eV. The other four differed by 0.3 to 0.5 eV (20 to 35% of r²SCAN's mean gap), two each way, so a search can miss a lower form. In cells four times as large, relaxed again in r²SCAN at the lower cutoff and with no new search, 55 formation energies moved by 0.13 eV, and 39 levels by 0.12 (root mean squares; both about 9% of that gap). Those of charged added O, of two holes and of two trapped electrons moved by up to 0.5. At the same structures, 16 r²SCAN levels differed in VASP by 0.04 eV, and 47 formation energies by 0.08 (root mean squares; 3 and 6% of that gap). From each method's conduction edge, 27 two-electron levels of added O, and of N, F or Cl in an O's place, lay on average 0.60 eV higher in r²SCAN than in the RPA with G₀W₀'s edge, and 0.42 higher in HSE06 (20 and 14% of G₀W₀'s gap). DD-PBE0's and HISS's differed from the RPA's by 2 and 4% of it (root mean squares). No energy or level of this defect in an amorphous film was compared with a measurement, so those and their trends with composition are unchecked. In crystals, the enthalpies of making Zn₃N₂, GaN and InN from their metals' oxides and N₂, with O₂ given off, were compared with measured ones, at 298 K and with r²SCAN's harmonic modes. HSE06's were 8% too low (0.39 eV for each N; a root mean square), which misses our bar of 0.2 eV, DD-PBE0's 8%, r²SCAN's 6% and HISS's 3%. HSE06's changes between metals were off by 22% of the measured changes, within our bar of 50%. In crystalline ZnO, the (0/−1) level's depth under the conduction edge was compared with a measured optical threshold. HSE06's was 45% too shallow (0.95 eV), which misses our bar of 0.3 eV, r²SCAN's 72%, DD-PBE0's 30% and HISS's 27%, though a threshold can overstate a level's depth. There HSE06 puts most of the neutral form's hole on N, as is observed. The level's change between oxides is unchecked. HSE06's gap of amorphous InGaZnO₄ is 21% under measured ones, and DD-PBE0's and HISS's are 8 to 9% over."], "members": [{"member": "cell 1, site 103 (Zn4)", "r²SCAN": 4.47, "HSE06": 4.66, "DD-PBE0": 4.68, "HISS": 4.78, "HSE06, relaxed": 4.65}, {"member": "cell 1, site 83 (Ga2Zn)", "r²SCAN": 4.38, "HSE06": 4.49, "DD-PBE0": 4.49, "HISS": 4.56, "HSE06, relaxed": 4.48}, {"member": "cell 2, site 110 (Zn4)", "r²SCAN": 4.29, "HSE06": 4.53, "DD-PBE0": 4.56, "HISS": 4.7, "HSE06, relaxed": 4.52}, {"member": "cell 2, site 146 (InGaZn)", "note": "Its defect led to a lower form of the cell.", "r²SCAN": 4.7, "HSE06": 4.78, "DD-PBE0": 4.79, "HISS": 4.87, "HSE06, relaxed": 4.78}, {"member": "cell 3, site 128 (InZn3)", "r²SCAN": 4.75, "HSE06": 4.93, "DD-PBE0": 4.96, "HISS": 5.08, "HSE06, relaxed": 4.92}, {"member": "cell 3, site 145 (GaZn2)", "r²SCAN": 4.37, "HSE06": 4.51, "DD-PBE0": 4.52, "HISS": 4.56, "HSE06, relaxed": 4.51}, {"member": "cell 4, site 118 (GaZn2)", "r²SCAN": 4.23, "HSE06": 4.4, "DD-PBE0": 4.41, "HISS": 4.5, "HSE06, relaxed": 4.39}, {"member": "cell 4, site 130 (InZn2)", "r²SCAN": 4.35, "HSE06": 4.44, "DD-PBE0": 4.44, "HISS": 4.49, "HSE06, relaxed": 4.43}, {"member": "cell 5, site 107 (InGaZn2)", "note": "Its own metals are InGaZn.", "r²SCAN": 4.59, "HSE06": 4.7, "DD-PBE0": 4.71, "HISS": 4.79, "HSE06, relaxed": 4.7}, {"member": "cell 5, site 98 (InZn3)", "r²SCAN": 4.69, "HSE06": 4.89, "DD-PBE0": 4.91, "HISS": 5.03, "HSE06, relaxed": 4.87}, {"member": "cell 6, site 118 (In2Zn2)", "note": "Its own metals are InZn2.", "r²SCAN": 4.68, "HSE06": 4.76, "DD-PBE0": 4.75, "HISS": 4.73, "HSE06, relaxed": 4.75}, {"member": "cell 6, site 94 (Ga2Zn2)", "note": "Its own metals are Ga2Zn.", "r²SCAN": 4.54, "HSE06": 4.66, "DD-PBE0": 4.66, "HISS": 4.66, "HSE06, relaxed": 4.65}], "agreement": {"margin": 0.05, "all methods": {"on_each_member's_sign": {"agree": 12, "disagree": 0}, "on_each_pair's_order": {"agree": 47, "disagree": 5, "too_close_to_tell": 14}}, "HSE06 against r²SCAN": {"on_each_member's_sign": {"agree": 12, "disagree": 0}, "on_each_pair's_order": {"agree": 51, "disagree": 1, "too_close_to_tell": 14}, "mean_difference": 0.143, "mean_absolute_difference_as_percent_of_the_mean_size": 3.2, "mean_absolute_difference_in_changes_between_members_as_percent_of_their_mean_size": 29.1}, "DD-PBE0 against r²SCAN": {"on_each_member's_sign": {"agree": 12, "disagree": 0}, "on_each_pair's_order": {"agree": 50, "disagree": 2, "too_close_to_tell": 14}, "mean_difference": 0.153, "mean_absolute_difference_as_percent_of_the_mean_size": 3.4, "mean_absolute_difference_in_changes_between_members_as_percent_of_their_mean_size": 35.0}, "HISS against r²SCAN": {"on_each_member's_sign": {"agree": 12, "disagree": 0}, "on_each_pair's_order": {"agree": 47, "disagree": 5, "too_close_to_tell": 14}, "mean_difference": 0.226, "mean_absolute_difference_as_percent_of_the_mean_size": 5.0, "mean_absolute_difference_in_changes_between_members_as_percent_of_their_mean_size": 58.8}, "HSE06, relaxed against r²SCAN": {"on_each_member's_sign": {"agree": 12, "disagree": 0}, "on_each_pair's_order": {"agree": 50, "disagree": 1, "too_close_to_tell": 15}, "mean_difference": 0.134, "mean_absolute_difference_as_percent_of_the_mean_size": 3.0, "mean_absolute_difference_in_changes_between_members_as_percent_of_their_mean_size": 27.7}}}, {"quantity": "the formation energy at charge −1, in eV", "methods_and_checks": ["Plane-wave PAW DFT in our DFT code, in periodic amorphous cells of about 72 metal atoms that a learned potential quenched and r²SCAN relaxed. r²SCAN found the structures, and the hybrids are single points there. DD-PBE0 has 1/ε∞ of exact exchange, and HISS is a double range-separated hybrid. Each site is an O that was chosen at random, apart from its cell's others. \"HSE06, relaxed\" is no single point, but has each structure converged again in HSE06. At each charge DFT relaxed starting structures about the site. Where a first round of those gave a form of the wanted sort, with an even number of electrons, a learned potential proposed more. The lowest form of that sort was taken, which needn't be the lowest in the cell. Where hops were searched, it then settled, step by step, into any lower minimum that it reaches with its charge kept, either over less than 0.2 eV or, if that minimum is no hop away, by a way no higher than its lowest hop. The film wasn't annealed about it. At −1 it's the ion N³⁻ at the chosen O's site, or within 2.5 Å of it. At 0 that N has one hole, and at +1 it's bonded to a neighbouring O, wherever the two then lie. A lone N with two holes, or one that is bonded to several O, wasn't searched. A single hole counts as trapped if two atoms have at least 0.45 of its spin in r²SCAN, by Hirshfeld's moments. r²SCAN tends to spread a hole, and to distort the film too little about it. It may find none where a hybrid would, and the hybrids' single points may bind one too weakly. That, or a missed form, would make the correlation energy U too low. A formation energy has the Fermi level at the same method's conduction edge, counts N from ½N₂ and O from ½O₂ at rest, and has Kumagai and Oba's correction for a charge's images. A level (q/q′) is the Fermi level at which those charges' lowest forms tie. Unless they say otherwise, levels are counted from the same method's conduction edge in the perfect cell, with its atoms at rest, so a positive one is in the band. The valence edge is that cell's highest filled level, and a level under it means that the holes would rather be in the band. Two charges' forms may lie at different places, and what is calculated from both then includes the energy of that move. A site that has no such form, as one that traps nothing, has no value. At 30 sites of ten such defects in three compositions, r²SCAN's search was repeated with up to twice the starts and other random shakes. Of their 55 forms, 51 kept their energy within 0.05 eV. The other four differed by 0.3 to 0.5 eV (20 to 35% of r²SCAN's mean gap), two each way, so a search can miss a lower form. In cells four times as large, relaxed again in r²SCAN at the lower cutoff and with no new search, 55 formation energies moved by 0.13 eV, and 39 levels by 0.12 (root mean squares; both about 9% of that gap). Those of charged added O, of two holes and of two trapped electrons moved by up to 0.5. At the same structures, 16 r²SCAN levels differed in VASP by 0.04 eV, and 47 formation energies by 0.08 (root mean squares; 3 and 6% of that gap). From each method's conduction edge, 27 two-electron levels of added O, and of N, F or Cl in an O's place, lay on average 0.60 eV higher in r²SCAN than in the RPA with G₀W₀'s edge, and 0.42 higher in HSE06 (20 and 14% of G₀W₀'s gap). DD-PBE0's and HISS's differed from the RPA's by 2 and 4% of it (root mean squares). No energy or level of this defect in an amorphous film was compared with a measurement, so those and their trends with composition are unchecked. In crystals, the enthalpies of making Zn₃N₂, GaN and InN from their metals' oxides and N₂, with O₂ given off, were compared with measured ones, at 298 K and with r²SCAN's harmonic modes. HSE06's were 8% too low (0.39 eV for each N; a root mean square), which misses our bar of 0.2 eV, DD-PBE0's 8%, r²SCAN's 6% and HISS's 3%. HSE06's changes between metals were off by 22% of the measured changes, within our bar of 50%. In crystalline ZnO, the (0/−1) level's depth under the conduction edge was compared with a measured optical threshold. HSE06's was 45% too shallow (0.95 eV), which misses our bar of 0.3 eV, r²SCAN's 72%, DD-PBE0's 30% and HISS's 27%, though a threshold can overstate a level's depth. There HSE06 puts most of the neutral form's hole on N, as is observed. The level's change between oxides is unchecked. HSE06's gap of amorphous InGaZnO₄ is 21% under measured ones, and DD-PBE0's and HISS's are 8 to 9% over."], "members": [{"member": "cell 1, site 103 (Zn4)", "note": "Its own metals are Zn5.", "r²SCAN": 3.8, "HSE06": 3.58, "DD-PBE0": 3.22, "HISS": 3.44, "HSE06, relaxed": 3.54}, {"member": "cell 1, site 83 (Ga2Zn)", "note": "Its own metals are Ga3Zn.", "r²SCAN": 3.84, "HSE06": 3.66, "DD-PBE0": 3.31, "HISS": 3.57, "HSE06, relaxed": 3.62}, {"member": "cell 2, site 110 (Zn4)", "note": "One of its forms is shallow in r²SCAN.", "r²SCAN": 3.95, "HSE06": 3.8, "DD-PBE0": 3.45, "HISS": 3.65, "HSE06, relaxed": 3.78}, {"member": "cell 2, site 146 (InGaZn)", "note": "Its own metals are InGaZn2. Its defect led to a lower form of the cell.", "r²SCAN": 4.55, "HSE06": 4.34, "DD-PBE0": 3.99, "HISS": 4.25, "HSE06, relaxed": 4.3}, {"member": "cell 3, site 128 (InZn3)", "note": "One of its forms is shallow in r²SCAN.", "r²SCAN": 4.57, "HSE06": 4.38, "DD-PBE0": 4.03, "HISS": 4.22, "HSE06, relaxed": 4.35}, {"member": "cell 3, site 145 (GaZn2)", "note": "Its own metals are GaZn3.", "r²SCAN": 4.15, "HSE06": 3.98, "DD-PBE0": 3.64, "HISS": 3.92, "HSE06, relaxed": 3.96}, {"member": "cell 4, site 118 (GaZn2)", "note": "One of its forms is shallow in r²SCAN.", "r²SCAN": 4.63, "HSE06": 4.52, "DD-PBE0": 4.17, "HISS": 4.44, "HSE06, relaxed": 4.49}, {"member": "cell 4, site 130 (InZn2)", "note": "Its own metals are InGaZn2. ", "r²SCAN": 3.99, "HSE06": 3.71, "DD-PBE0": 3.34, "HISS": 3.45, "HSE06, relaxed": 3.68}, {"member": "cell 5, site 107 (InGaZn2)", "r²SCAN": 3.97, "HSE06": 3.69, "DD-PBE0": 3.33, "HISS": 3.49, "HSE06, relaxed": 3.66}, {"member": "cell 5, site 98 (InZn3)", "note": "One of its forms is shallow in r²SCAN.", "r²SCAN": 4.4, "HSE06": 4.22, "DD-PBE0": 3.86, "HISS": 4.07, "HSE06, relaxed": 4.18}, {"member": "cell 6, site 118 (In2Zn2)", "r²SCAN": 4.13, "HSE06": 3.91, "DD-PBE0": 3.55, "HISS": 3.76, "HSE06, relaxed": 3.87}, {"member": "cell 6, site 94 (Ga2Zn2)", "r²SCAN": 3.95, "HSE06": 3.65, "DD-PBE0": 3.27, "HISS": 3.3, "HSE06, relaxed": 3.62}], "agreement": {"margin": 0.05, "all methods": {"on_each_member's_sign": {"agree": 12, "disagree": 0}, "on_each_pair's_order": {"agree": 51, "disagree": 4, "too_close_to_tell": 11}}, "HSE06 against r²SCAN": {"on_each_member's_sign": {"agree": 12, "disagree": 0}, "on_each_pair's_order": {"agree": 54, "disagree": 0, "too_close_to_tell": 12}, "mean_difference": -0.208, "mean_absolute_difference_as_percent_of_the_mean_size": 5.0, "mean_absolute_difference_in_changes_between_members_as_percent_of_their_mean_size": 19.1}, "DD-PBE0 against r²SCAN": {"on_each_member's_sign": {"agree": 12, "disagree": 0}, "on_each_pair's_order": {"agree": 53, "disagree": 0, "too_close_to_tell": 13}, "mean_difference": -0.564, "mean_absolute_difference_as_percent_of_the_mean_size": 13.6, "mean_absolute_difference_in_changes_between_members_as_percent_of_their_mean_size": 22.2}, "HISS against r²SCAN": {"on_each_member's_sign": {"agree": 12, "disagree": 0}, "on_each_pair's_order": {"agree": 51, "disagree": 4, "too_close_to_tell": 11}, "mean_difference": -0.364, "mean_absolute_difference_as_percent_of_the_mean_size": 8.8, "mean_absolute_difference_in_changes_between_members_as_percent_of_their_mean_size": 43.2}, "HSE06, relaxed against r²SCAN": {"on_each_member's_sign": {"agree": 12, "disagree": 0}, "on_each_pair's_order": {"agree": 55, "disagree": 0, "too_close_to_tell": 11}, "mean_difference": -0.24, "mean_absolute_difference_as_percent_of_the_mean_size": 5.8, "mean_absolute_difference_in_changes_between_members_as_percent_of_their_mean_size": 19.9}}}, {"quantity": "the energy of filling the same site's vacancy from ½N₂, from charge 0 to −1, with electrons at the conduction edge, in eV", "methods_and_checks": ["Plane-wave PAW DFT in our DFT code, in periodic amorphous cells of about 72 metal atoms that a learned potential quenched and r²SCAN relaxed. r²SCAN found the structures, and the hybrids are single points there. DD-PBE0 has 1/ε∞ of exact exchange, and HISS is a double range-separated hybrid. Each site is an O that was chosen at random, apart from its cell's others. \"HSE06, relaxed\" is no single point, but has each structure converged again in HSE06. At each charge DFT relaxed starting structures about the site. Where a first round of those gave a form of the wanted sort, with an even number of electrons, a learned potential proposed more. The lowest form of that sort was taken, which needn't be the lowest in the cell. Where hops were searched, it then settled, step by step, into any lower minimum that it reaches with its charge kept, either over less than 0.2 eV or, if that minimum is no hop away, by a way no higher than its lowest hop. The film wasn't annealed about it. At −1 it's the ion N³⁻ at the chosen O's site, or within 2.5 Å of it. At 0 that N has one hole, and at +1 it's bonded to a neighbouring O, wherever the two then lie. A lone N with two holes, or one that is bonded to several O, wasn't searched. A single hole counts as trapped if two atoms have at least 0.45 of its spin in r²SCAN, by Hirshfeld's moments. r²SCAN tends to spread a hole, and to distort the film too little about it. It may find none where a hybrid would, and the hybrids' single points may bind one too weakly. That, or a missed form, would make the correlation energy U too low. A formation energy has the Fermi level at the same method's conduction edge, counts N from ½N₂ and O from ½O₂ at rest, and has Kumagai and Oba's correction for a charge's images. A level (q/q′) is the Fermi level at which those charges' lowest forms tie. Unless they say otherwise, levels are counted from the same method's conduction edge in the perfect cell, with its atoms at rest, so a positive one is in the band. The valence edge is that cell's highest filled level, and a level under it means that the holes would rather be in the band. Two charges' forms may lie at different places, and what is calculated from both then includes the energy of that move. A site that has no such form, as one that traps nothing, has no value. At 30 sites of ten such defects in three compositions, r²SCAN's search was repeated with up to twice the starts and other random shakes. Of their 55 forms, 51 kept their energy within 0.05 eV. The other four differed by 0.3 to 0.5 eV (20 to 35% of r²SCAN's mean gap), two each way, so a search can miss a lower form. In cells four times as large, relaxed again in r²SCAN at the lower cutoff and with no new search, 55 formation energies moved by 0.13 eV, and 39 levels by 0.12 (root mean squares; both about 9% of that gap). Those of charged added O, of two holes and of two trapped electrons moved by up to 0.5. At the same structures, 16 r²SCAN levels differed in VASP by 0.04 eV, and 47 formation energies by 0.08 (root mean squares; 3 and 6% of that gap). From each method's conduction edge, 27 two-electron levels of added O, and of N, F or Cl in an O's place, lay on average 0.60 eV higher in r²SCAN than in the RPA with G₀W₀'s edge, and 0.42 higher in HSE06 (20 and 14% of G₀W₀'s gap). DD-PBE0's and HISS's differed from the RPA's by 2 and 4% of it (root mean squares). No energy or level of this defect in an amorphous film was compared with a measurement, so those and their trends with composition are unchecked. In crystals, the enthalpies of making Zn₃N₂, GaN and InN from their metals' oxides and N₂, with O₂ given off, were compared with measured ones, at 298 K and with r²SCAN's harmonic modes. HSE06's were 8% too low (0.39 eV for each N; a root mean square), which misses our bar of 0.2 eV, DD-PBE0's 8%, r²SCAN's 6% and HISS's 3%. HSE06's changes between metals were off by 22% of the measured changes, within our bar of 50%. In crystalline ZnO, the (0/−1) level's depth under the conduction edge was compared with a measured optical threshold. HSE06's was 45% too shallow (0.95 eV), which misses our bar of 0.3 eV, r²SCAN's 72%, DD-PBE0's 30% and HISS's 27%, though a threshold can overstate a level's depth. There HSE06 puts most of the neutral form's hole on N, as is observed. The level's change between oxides is unchecked. HSE06's gap of amorphous InGaZnO₄ is 21% under measured ones, and DD-PBE0's and HISS's are 8 to 9% over."], "members": [{"member": "cell 1, site 103 (Zn4)", "r²SCAN": -0.18, "HSE06": -0.25, "DD-PBE0": -0.67, "HISS": -0.86, "HSE06, relaxed": -0.28}, {"member": "cell 1, site 83 (Ga2Zn)", "r²SCAN": -0.31, "HSE06": -0.44, "DD-PBE0": -0.88, "HISS": -1.19, "HSE06, relaxed": -0.47}, {"member": "cell 3, site 128 (InZn3)", "r²SCAN": 0.94, "HSE06": 0.87, "DD-PBE0": 0.45, "HISS": 0.22, "HSE06, relaxed": 0.84}, {"member": "cell 3, site 145 (GaZn2)", "r²SCAN": 0.4, "HSE06": 0.37, "DD-PBE0": -0.05, "HISS": -0.23, "HSE06, relaxed": 0.35}, {"member": "cell 4, site 118 (GaZn2)", "r²SCAN": 0.78, "HSE06": 0.75, "DD-PBE0": 0.34, "HISS": 0.16, "HSE06, relaxed": 0.73}, {"member": "cell 5, site 107 (InGaZn2)", "r²SCAN": -0.03, "HSE06": -0.15, "DD-PBE0": -0.58, "HISS": -0.86, "HSE06, relaxed": -0.18}, {"member": "cell 5, site 98 (InZn3)", "r²SCAN": 1.15, "HSE06": 1.13, "DD-PBE0": 0.71, "HISS": 0.47, "HSE06, relaxed": 1.11}, {"member": "cell 6, site 118 (In2Zn2)", "r²SCAN": 0.97, "HSE06": 1.05, "DD-PBE0": 0.66, "HISS": 0.63, "HSE06, relaxed": 1.01}, {"member": "cell 6, site 94 (Ga2Zn2)", "r²SCAN": 0.27, "HSE06": 0.15, "DD-PBE0": -0.3, "HISS": -0.72, "HSE06, relaxed": 0.11}], "agreement": {"margin": 0.05, "all methods": {"on_each_member's_sign": {"agree": 6, "disagree": 2, "too_close_to_tell": 1}, "on_each_pair's_order": {"agree": 33, "disagree": 1, "too_close_to_tell": 2}}, "HSE06 against r²SCAN": {"on_each_member's_sign": {"agree": 8, "disagree": 0, "too_close_to_tell": 1}, "on_each_pair's_order": {"agree": 35, "disagree": 0, "too_close_to_tell": 1}, "mean_difference": -0.0567, "mean_absolute_difference_as_percent_of_the_mean_size": 13.3, "mean_absolute_difference_in_changes_between_members_as_percent_of_their_mean_size": 11.6}, "DD-PBE0 against r²SCAN": {"on_each_member's_sign": {"agree": 6, "disagree": 1, "too_close_to_tell": 2}, "on_each_pair's_order": {"agree": 34, "disagree": 0, "too_close_to_tell": 2}, "mean_difference": -0.479, "mean_absolute_difference_as_percent_of_the_mean_size": 85.7, "mean_absolute_difference_in_changes_between_members_as_percent_of_their_mean_size": 14.4}, "HISS against r²SCAN": {"on_each_member's_sign": {"agree": 6, "disagree": 2, "too_close_to_tell": 1}, "on_each_pair's_order": {"agree": 33, "disagree": 1, "too_close_to_tell": 2}, "mean_difference": -0.708, "mean_absolute_difference_as_percent_of_the_mean_size": 126.6, "mean_absolute_difference_in_changes_between_members_as_percent_of_their_mean_size": 32.5}, "HSE06, relaxed against r²SCAN": {"on_each_member's_sign": {"agree": 8, "disagree": 0, "too_close_to_tell": 1}, "on_each_pair's_order": {"agree": 35, "disagree": 0, "too_close_to_tell": 1}, "mean_difference": -0.0856, "mean_absolute_difference_as_percent_of_the_mean_size": 16.9, "mean_absolute_difference_in_changes_between_members_as_percent_of_their_mean_size": 12.0}}}, {"quantity": "the energy of filling the same site's vacancy from ½N₂, from charge +2 to −1, with electrons at the conduction edge, in eV", "methods_and_checks": ["Plane-wave PAW DFT in our DFT code, in periodic amorphous cells of about 72 metal atoms that a learned potential quenched and r²SCAN relaxed. r²SCAN found the structures, and the hybrids are single points there. DD-PBE0 has 1/ε∞ of exact exchange, and HISS is a double range-separated hybrid. Each site is an O that was chosen at random, apart from its cell's others. \"HSE06, relaxed\" is no single point, but has each structure converged again in HSE06. At each charge DFT relaxed starting structures about the site. Where a first round of those gave a form of the wanted sort, with an even number of electrons, a learned potential proposed more. The lowest form of that sort was taken, which needn't be the lowest in the cell. Where hops were searched, it then settled, step by step, into any lower minimum that it reaches with its charge kept, either over less than 0.2 eV or, if that minimum is no hop away, by a way no higher than its lowest hop. The film wasn't annealed about it. At −1 it's the ion N³⁻ at the chosen O's site, or within 2.5 Å of it. At 0 that N has one hole, and at +1 it's bonded to a neighbouring O, wherever the two then lie. A lone N with two holes, or one that is bonded to several O, wasn't searched. A single hole counts as trapped if two atoms have at least 0.45 of its spin in r²SCAN, by Hirshfeld's moments. r²SCAN tends to spread a hole, and to distort the film too little about it. It may find none where a hybrid would, and the hybrids' single points may bind one too weakly. That, or a missed form, would make the correlation energy U too low. A formation energy has the Fermi level at the same method's conduction edge, counts N from ½N₂ and O from ½O₂ at rest, and has Kumagai and Oba's correction for a charge's images. A level (q/q′) is the Fermi level at which those charges' lowest forms tie. Unless they say otherwise, levels are counted from the same method's conduction edge in the perfect cell, with its atoms at rest, so a positive one is in the band. The valence edge is that cell's highest filled level, and a level under it means that the holes would rather be in the band. Two charges' forms may lie at different places, and what is calculated from both then includes the energy of that move. A site that has no such form, as one that traps nothing, has no value. At 30 sites of ten such defects in three compositions, r²SCAN's search was repeated with up to twice the starts and other random shakes. Of their 55 forms, 51 kept their energy within 0.05 eV. The other four differed by 0.3 to 0.5 eV (20 to 35% of r²SCAN's mean gap), two each way, so a search can miss a lower form. In cells four times as large, relaxed again in r²SCAN at the lower cutoff and with no new search, 55 formation energies moved by 0.13 eV, and 39 levels by 0.12 (root mean squares; both about 9% of that gap). Those of charged added O, of two holes and of two trapped electrons moved by up to 0.5. At the same structures, 16 r²SCAN levels differed in VASP by 0.04 eV, and 47 formation energies by 0.08 (root mean squares; 3 and 6% of that gap). From each method's conduction edge, 27 two-electron levels of added O, and of N, F or Cl in an O's place, lay on average 0.60 eV higher in r²SCAN than in the RPA with G₀W₀'s edge, and 0.42 higher in HSE06 (20 and 14% of G₀W₀'s gap). DD-PBE0's and HISS's differed from the RPA's by 2 and 4% of it (root mean squares). No energy or level of this defect in an amorphous film was compared with a measurement, so those and their trends with composition are unchecked. In crystals, the enthalpies of making Zn₃N₂, GaN and InN from their metals' oxides and N₂, with O₂ given off, were compared with measured ones, at 298 K and with r²SCAN's harmonic modes. HSE06's were 8% too low (0.39 eV for each N; a root mean square), which misses our bar of 0.2 eV, DD-PBE0's 8%, r²SCAN's 6% and HISS's 3%. HSE06's changes between metals were off by 22% of the measured changes, within our bar of 50%. In crystalline ZnO, the (0/−1) level's depth under the conduction edge was compared with a measured optical threshold. HSE06's was 45% too shallow (0.95 eV), which misses our bar of 0.3 eV, r²SCAN's 72%, DD-PBE0's 30% and HISS's 27%, though a threshold can overstate a level's depth. There HSE06 puts most of the neutral form's hole on N, as is observed. The level's change between oxides is unchecked. HSE06's gap of amorphous InGaZnO₄ is 21% under measured ones, and DD-PBE0's and HISS's are 8 to 9% over."], "members": [{"member": "cell 1, site 103 (Zn4)", "r²SCAN": -0.02, "HSE06": -0.53, "DD-PBE0": -1.7, "HISS": -1.74, "HSE06, relaxed": -0.6}, {"member": "cell 1, site 83 (Ga2Zn)", "r²SCAN": -0.22, "HSE06": -0.73, "DD-PBE0": -1.93, "HISS": -2.06, "HSE06, relaxed": -0.8}, {"member": "cell 3, site 128 (InZn3)", "r²SCAN": 1.1, "HSE06": 0.57, "DD-PBE0": -0.6, "HISS": -0.67, "HSE06, relaxed": 0.48}, {"member": "cell 3, site 145 (GaZn2)", "r²SCAN": 0.25, "HSE06": -0.27, "DD-PBE0": -1.42, "HISS": -1.32, "HSE06, relaxed": -0.36}, {"member": "cell 4, site 118 (GaZn2)", "r²SCAN": 0.64, "HSE06": 0.09, "DD-PBE0": -1.11, "HISS": -1.28, "HSE06, relaxed": 0.03}, {"member": "cell 5, site 107 (InGaZn2)", "r²SCAN": -0.03, "HSE06": -0.57, "DD-PBE0": -1.75, "HISS": -1.81, "HSE06, relaxed": -0.61}, {"member": "cell 5, site 98 (InZn3)", "r²SCAN": 0.7, "HSE06": 0.16, "DD-PBE0": -1.04, "HISS": -1.15, "HSE06, relaxed": 0.06}, {"member": "cell 6, site 118 (In2Zn2)", "r²SCAN": 1.21, "HSE06": 0.72, "DD-PBE0": -0.43, "HISS": -0.36, "HSE06, relaxed": 0.64}, {"member": "cell 6, site 94 (Ga2Zn2)", "r²SCAN": 0.42, "HSE06": -0.11, "DD-PBE0": -1.31, "HISS": -1.39, "HSE06, relaxed": -0.2}], "agreement": {"margin": 0.05, "all methods": {"on_each_member's_sign": {"agree": 1, "disagree": 6, "too_close_to_tell": 2}, "on_each_pair's_order": {"agree": 32, "disagree": 1, "too_close_to_tell": 3}}, "HSE06 against r²SCAN": {"on_each_member's_sign": {"agree": 5, "disagree": 2, "too_close_to_tell": 2}, "on_each_pair's_order": {"agree": 35, "disagree": 0, "too_close_to_tell": 1}, "mean_difference": -0.524, "mean_absolute_difference_as_percent_of_the_mean_size": 102.8, "mean_absolute_difference_in_changes_between_members_as_percent_of_their_mean_size": 3.7}, "DD-PBE0 against r²SCAN": {"on_each_member's_sign": {"agree": 1, "disagree": 6, "too_close_to_tell": 2}, "on_each_pair's_order": {"agree": 35, "disagree": 0, "too_close_to_tell": 1}, "mean_difference": -1.7, "mean_absolute_difference_as_percent_of_the_mean_size": 334.2, "mean_absolute_difference_in_changes_between_members_as_percent_of_their_mean_size": 7.0}, "HISS against r²SCAN": {"on_each_member's_sign": {"agree": 1, "disagree": 6, "too_close_to_tell": 2}, "on_each_pair's_order": {"agree": 33, "disagree": 1, "too_close_to_tell": 2}, "mean_difference": -1.76, "mean_absolute_difference_as_percent_of_the_mean_size": 344.9, "mean_absolute_difference_in_changes_between_members_as_percent_of_their_mean_size": 23.0}, "HSE06, relaxed against r²SCAN": {"on_each_member's_sign": {"agree": 4, "disagree": 2, "too_close_to_tell": 3}, "on_each_pair's_order": {"agree": 34, "disagree": 0, "too_close_to_tell": 2}, "mean_difference": -0.601, "mean_absolute_difference_as_percent_of_the_mean_size": 117.9, "mean_absolute_difference_in_changes_between_members_as_percent_of_their_mean_size": 4.7}}}]}